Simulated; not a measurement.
{"series": "XPS shifts: added H atoms in amorphous In–Ga–Zn oxide (In:Ga:Zn = 2:1:3)", "what_changes": "the site", "about": "These values are gathered from the members' own records, and the series may have further members that aren't given here. A pair of members is compared in the methods that have both. The methods disagree on it if two put it in opposite orders, each by more than any stated margin, and it's otherwise too close to tell if one is within that margin. Signs are counted likewise. A percentage is null where the mean size is within the margin. Agreement between methods doesn't show that they're right.", "quantities": [{"quantity": "the change from the perfect film in the mean initial-state shift of the O within 4 Å of the defect at charge −1, in eV", "methods_and_checks": ["Plane-wave PAW DFT in VASP 6.6.1, with the potentials In_d, Ga_d_GW, Zn, O and H, at 450 eV, in a periodic amorphous cell of about 72 metal atoms, made self-consistent at the one k-point (¼, ¼, ¼). Each run begins with a rough one in PBEsol, which in a charged cell gives a BRMIX warning, as it starts from neutral atoms. Every run is a single point at a structure that r²SCAN relaxed in our DFT code, in a cell that a learned potential had quenched. A defect's structure is a minimum from a search about one site. It needn't be the lowest there, nor its charge the stable one. The cell has one defect for about 100 O, and a uniform background cancels any charge. Its O are matched to the perfect film's by the least movement, which also names any vacant site, and a distance from the defect is from the nearest of that site and its H. r²SCAN and LAK are meta-GGAs, and HSE06 is a screened hybrid. A shift is a core electron's binding energy, as XPS sees it, less its element's mean in the perfect cell. An initial-state shift has no hole, and is that of the depth of r²SCAN's 1s level, for the metals too. A shift with the hole comes from the cost in total energy of taking an electron from one atom's O 1s, In 3d, Ga 2p or Zn 2p shell and out of the cell, while the valence electrons relax, without spin, and the atoms and the other core electrons are held. That cost less the 1s level's depth is set against its mean over eight O, or two atoms of that metal, drawn at random from the perfect cell, and the difference is added to the initial-state shift. A defect's cell is aligned with the perfect one on the levels of the half of the atoms that lie furthest from the defect. The atoms described are any hydroxyl's O, the nearest metal to any H on metal and, where electrons are trapped, the nearby metal or pair of metals whose spheres gain most s electrons in r²SCAN. Beside an H, those must also match the metals that hold the electrons in our DFT code. If that leaves no O or no metal, the most changed one is added, which is that within 4 Å whose 1s level the defect moves most, up or down. In, Ga and Zn count as bonded to O within 2.65, 2.35 and 2.5 Å, and to H within 2.45, 2.2 and 2.25, and H to O within 1.3. An initial-state shift can have the wrong sign beside a defect: in our first 450 or so defects, r²SCAN's hole added 0.4 to 1.0 eV at a hydroxyl, and took 0.3 to 1.0 eV from a metal with trapped electrons, 0.2 ± 0.1 from a hydride's metal and 0.1 ± 0.2 from an O beside a vacancy. Beside a charged defect that was alone, with no free carriers, the shifts would be roughly 0.2 eV higher for each positive charge and lower for each negative one, which can be 100% of them, and that isn't added. The few drawn atoms leave the zero of the shifts with a hole unsure by about 0.04 eV, or 8% of a shift of 0.5 eV. In five defects' cells, a cutoff of 600 eV or four k-points moved r²SCAN's shifts by at most 0.01 eV, or 2% of their mean size. Between gases, such shifts were within about 5% of those of PySCF with all electrons, though each metal had only two or three gases. No larger cell was tried, and no second code has repeated a film. Against hydroxyls' measured O 1s shifts in eight crystalline hydroxides and oxyhydroxides, r²SCAN's were 14% (0.16 eV) off on average, mostly too small, which passes our bar of 25%. LAK's and HSE06's were 12% off. In amorphous InGaZnO₄, ZnGa₂O₄ and ZnAl₂O₄, seven separations of O 1s from a metal's line, less the same in that metal's own oxide, were 92% (0.23 eV) off in r²SCAN, which misses that bar, though the sources themselves scatter by 0.1 to 0.3 eV. The shifts of metal–metal bonds in GaSe and InSe had the right sign and were 33% too small, but are too few for a test. No shift at a vacancy or a hydride was checked."], "members": [{"member": "cell 1, site 112", "note": "Its form leaves a lasting rearrangement of the film. Its form is of a sort that usually isn't the lowest at this charge.", "r²SCAN": 0.01}, {"member": "cell 1, site 117", "note": "Its form is of a sort that usually isn't the lowest at this charge.", "r²SCAN": -0.15}, {"member": "cell 1, site 143", "note": "Its form is of a sort that usually isn't the lowest at this charge.", "r²SCAN": -0.14}, {"member": "cell 1, site 152", "note": "Its form is of a sort that usually isn't the lowest at this charge.", "r²SCAN": -0.11}, {"member": "cell 2, site 126", "note": "Its form is of a sort that usually isn't the lowest at this charge.", "r²SCAN": -0.06}, {"member": "cell 2, site 127", "note": "Its form is of a sort that usually isn't the lowest at this charge.", "r²SCAN": -0.13}, {"member": "cell 2, site 155", "note": "Its form is of a sort that usually isn't the lowest at this charge. Its form relaxes to another structure in HSE06.", "r²SCAN": -0.04}, {"member": "cell 2, site 161", "note": "Its form lies over another that a wider search found at its site. Its form is of a sort that usually isn't the lowest at this charge.", "r²SCAN": -0.11}, {"member": "cell 2, site 161, from a later search", "note": "Its form leaves a lasting rearrangement of the film. Its form is of a sort that usually isn't the lowest at this charge.", "r²SCAN": -0.05}, {"member": "cell 3, site 121", "note": "Its form leaves a lasting rearrangement of the film. Its form is of a sort that usually isn't the lowest at this charge.", "r²SCAN": -0.02}, {"member": "cell 3, site 135", "note": "Its form leaves a lasting rearrangement of the film. Its form is of a sort that usually isn't the lowest at this charge.", "r²SCAN": -0.12}, {"member": "cell 3, site 151", "note": "Its form is of a sort that usually isn't the lowest at this charge.", "r²SCAN": -0.11}, {"member": "cell 3, site 74", "note": "Its form leaves a lasting rearrangement of the film. Its form is of a sort that usually isn't the lowest at this charge.", "r²SCAN": -0.12}, {"member": "cell 4, site 109", "note": "Its form leaves a lasting rearrangement of the film. Its form is of a sort that usually isn't the lowest at this charge.", "r²SCAN": -0.09}, {"member": "cell 4, site 117", "note": "Its form leaves a lasting rearrangement of the film. Its form is of a sort that usually isn't the lowest at this charge.", "r²SCAN": -0.11}, {"member": "cell 4, site 84", "note": "Its form is of a sort that usually isn't the lowest at this charge.", "r²SCAN": 0.01}, {"member": "cell 5, site 106", "note": "Its form leaves a lasting rearrangement of the film. Its form is of a sort that usually isn't the lowest at this charge.", "r²SCAN": -0.11}, {"member": "cell 5, site 154", "note": "Its form leaves a lasting rearrangement of the film. Its form is of a sort that usually isn't the lowest at this charge.", "r²SCAN": 0.16}, {"member": "cell 5, site 73", "note": "Its form leaves a lasting rearrangement of the film. Its form is of a sort that usually isn't the lowest at this charge.", "r²SCAN": -0.19}, {"member": "cell 5, site 88", "note": "Its form leaves a lasting rearrangement of the film. Its form is of a sort that usually isn't the lowest at this charge.", "r²SCAN": 0.08}, {"member": "cell 6, site 119", "note": "Its form leaves a lasting rearrangement of the film. Its form is of a sort that usually isn't the lowest at this charge.", "r²SCAN": -0.13}, {"member": "cell 6, site 121", "note": "Its form is of a sort that usually isn't the lowest at this charge.", "r²SCAN": -0.12}, {"member": "cell 6, site 136", "note": "Its form is of a sort that usually isn't the lowest at this charge.", "r²SCAN": -0.12}, {"member": "cell 6, site 148", "note": "Its form is of a sort that usually isn't the lowest at this charge.", "r²SCAN": -0.08}, {"member": "cell 7, site 115", "note": "Its form is of a sort that usually isn't the lowest at this charge.", "r²SCAN": -0.21}, {"member": "cell 7, site 161", "note": "Its form is of a sort that usually isn't the lowest at this charge.", "r²SCAN": -0.21}, {"member": "cell 7, site 72", "note": "Its form is of a sort that usually isn't the lowest at this charge.", "r²SCAN": -0.21}, {"member": "cell 7, site 80", "note": "Its form leaves a lasting rearrangement of the film. Its form is of a sort that usually isn't the lowest at this charge.", "r²SCAN": 0.0}]}, {"quantity": "the change from the perfect film in the number of the cell's O with an initial-state shift of over +0.8 eV at charge −1", "methods_and_checks": ["Plane-wave PAW DFT in VASP 6.6.1, with the potentials In_d, Ga_d_GW, Zn, O and H, at 450 eV, in a periodic amorphous cell of about 72 metal atoms, made self-consistent at the one k-point (¼, ¼, ¼). Each run begins with a rough one in PBEsol, which in a charged cell gives a BRMIX warning, as it starts from neutral atoms. Every run is a single point at a structure that r²SCAN relaxed in our DFT code, in a cell that a learned potential had quenched. A defect's structure is a minimum from a search about one site. It needn't be the lowest there, nor its charge the stable one. The cell has one defect for about 100 O, and a uniform background cancels any charge. Its O are matched to the perfect film's by the least movement, which also names any vacant site, and a distance from the defect is from the nearest of that site and its H. r²SCAN and LAK are meta-GGAs, and HSE06 is a screened hybrid. A shift is a core electron's binding energy, as XPS sees it, less its element's mean in the perfect cell. An initial-state shift has no hole, and is that of the depth of r²SCAN's 1s level, for the metals too. A shift with the hole comes from the cost in total energy of taking an electron from one atom's O 1s, In 3d, Ga 2p or Zn 2p shell and out of the cell, while the valence electrons relax, without spin, and the atoms and the other core electrons are held. That cost less the 1s level's depth is set against its mean over eight O, or two atoms of that metal, drawn at random from the perfect cell, and the difference is added to the initial-state shift. A defect's cell is aligned with the perfect one on the levels of the half of the atoms that lie furthest from the defect. The atoms described are any hydroxyl's O, the nearest metal to any H on metal and, where electrons are trapped, the nearby metal or pair of metals whose spheres gain most s electrons in r²SCAN. Beside an H, those must also match the metals that hold the electrons in our DFT code. If that leaves no O or no metal, the most changed one is added, which is that within 4 Å whose 1s level the defect moves most, up or down. In, Ga and Zn count as bonded to O within 2.65, 2.35 and 2.5 Å, and to H within 2.45, 2.2 and 2.25, and H to O within 1.3. An initial-state shift can have the wrong sign beside a defect: in our first 450 or so defects, r²SCAN's hole added 0.4 to 1.0 eV at a hydroxyl, and took 0.3 to 1.0 eV from a metal with trapped electrons, 0.2 ± 0.1 from a hydride's metal and 0.1 ± 0.2 from an O beside a vacancy. Beside a charged defect that was alone, with no free carriers, the shifts would be roughly 0.2 eV higher for each positive charge and lower for each negative one, which can be 100% of them, and that isn't added. The few drawn atoms leave the zero of the shifts with a hole unsure by about 0.04 eV, or 8% of a shift of 0.5 eV. In five defects' cells, a cutoff of 600 eV or four k-points moved r²SCAN's shifts by at most 0.01 eV, or 2% of their mean size. Between gases, such shifts were within about 5% of those of PySCF with all electrons, though each metal had only two or three gases. No larger cell was tried, and no second code has repeated a film. Against hydroxyls' measured O 1s shifts in eight crystalline hydroxides and oxyhydroxides, r²SCAN's were 14% (0.16 eV) off on average, mostly too small, which passes our bar of 25%. LAK's and HSE06's were 12% off. In amorphous InGaZnO₄, ZnGa₂O₄ and ZnAl₂O₄, seven separations of O 1s from a metal's line, less the same in that metal's own oxide, were 92% (0.23 eV) off in r²SCAN, which misses that bar, though the sources themselves scatter by 0.1 to 0.3 eV. The shifts of metal–metal bonds in GaSe and InSe had the right sign and were 33% too small, but are too few for a test. No shift at a vacancy or a hydride was checked."], "members": [{"member": "cell 1, site 112", "note": "Its form leaves a lasting rearrangement of the film. Its form is of a sort that usually isn't the lowest at this charge.", "r²SCAN": 0.0}, {"member": "cell 1, site 117", "note": "Its form is of a sort that usually isn't the lowest at this charge.", "r²SCAN": 0.0}, {"member": "cell 1, site 143", "note": "Its form is of a sort that usually isn't the lowest at this charge.", "r²SCAN": 0.0}, {"member": "cell 1, site 152", "note": "Its form is of a sort that usually isn't the lowest at this charge.", "r²SCAN": 0.0}, {"member": "cell 2, site 126", "note": "Its form is of a sort that usually isn't the lowest at this charge.", "r²SCAN": 0.0}, {"member": "cell 2, site 127", "note": "Its form is of a sort that usually isn't the lowest at this charge.", "r²SCAN": 1.0}, {"member": "cell 2, site 155", "note": "Its form is of a sort that usually isn't the lowest at this charge. Its form relaxes to another structure in HSE06.", "r²SCAN": 0.0}, {"member": "cell 2, site 161", "note": "Its form lies over another that a wider search found at its site. Its form is of a sort that usually isn't the lowest at this charge.", "r²SCAN": 0.0}, {"member": "cell 2, site 161, from a later search", "note": "Its form leaves a lasting rearrangement of the film. Its form is of a sort that usually isn't the lowest at this charge.", "r²SCAN": 0.0}, {"member": "cell 3, site 121", "note": "Its form leaves a lasting rearrangement of the film. Its form is of a sort that usually isn't the lowest at this charge.", "r²SCAN": 0.0}, {"member": "cell 3, site 135", "note": "Its form leaves a lasting rearrangement of the film. Its form is of a sort that usually isn't the lowest at this charge.", "r²SCAN": 0.0}, {"member": "cell 3, site 151", "note": "Its form is of a sort that usually isn't the lowest at this charge.", "r²SCAN": 0.0}, {"member": "cell 3, site 74", "note": "Its form leaves a lasting rearrangement of the film. Its form is of a sort that usually isn't the lowest at this charge.", "r²SCAN": 0.0}, {"member": "cell 4, site 109", "note": "Its form leaves a lasting rearrangement of the film. Its form is of a sort that usually isn't the lowest at this charge.", "r²SCAN": 0.0}, {"member": "cell 4, site 117", "note": "Its form leaves a lasting rearrangement of the film. Its form is of a sort that usually isn't the lowest at this charge.", "r²SCAN": 0.0}, {"member": "cell 4, site 84", "note": "Its form is of a sort that usually isn't the lowest at this charge.", "r²SCAN": 2.0}, {"member": "cell 5, site 106", "note": "Its form leaves a lasting rearrangement of the film. Its form is of a sort that usually isn't the lowest at this charge.", "r²SCAN": 0.0}, {"member": "cell 5, site 154", "note": "Its form leaves a lasting rearrangement of the film. Its form is of a sort that usually isn't the lowest at this charge.", "r²SCAN": 0.0}, {"member": "cell 5, site 73", "note": "Its form leaves a lasting rearrangement of the film. Its form is of a sort that usually isn't the lowest at this charge.", "r²SCAN": 0.0}, {"member": "cell 5, site 88", "note": "Its form leaves a lasting rearrangement of the film. Its form is of a sort that usually isn't the lowest at this charge.", "r²SCAN": 0.0}, {"member": "cell 6, site 119", "note": "Its form leaves a lasting rearrangement of the film. Its form is of a sort that usually isn't the lowest at this charge.", "r²SCAN": -1.0}, {"member": "cell 6, site 121", "note": "Its form is of a sort that usually isn't the lowest at this charge.", "r²SCAN": 0.0}, {"member": "cell 6, site 136", "note": "Its form is of a sort that usually isn't the lowest at this charge.", "r²SCAN": 0.0}, {"member": "cell 6, site 148", "note": "Its form is of a sort that usually isn't the lowest at this charge.", "r²SCAN": 0.0}, {"member": "cell 7, site 115", "note": "Its form is of a sort that usually isn't the lowest at this charge.", "r²SCAN": 0.0}, {"member": "cell 7, site 161", "note": "Its form is of a sort that usually isn't the lowest at this charge.", "r²SCAN": 0.0}, {"member": "cell 7, site 72", "note": "Its form is of a sort that usually isn't the lowest at this charge.", "r²SCAN": 0.0}, {"member": "cell 7, site 80", "note": "Its form leaves a lasting rearrangement of the film. Its form is of a sort that usually isn't the lowest at this charge.", "r²SCAN": 0.0}]}, {"quantity": "the change from the perfect film in the mean initial-state shift of the O other than a hydroxyl's within 4 Å of the defect at charge −1 (with two electrons trapped on metals), in eV", "methods_and_checks": ["Plane-wave PAW DFT in VASP 6.6.1, with the potentials In_d, Ga_d_GW, Zn, O and H, at 450 eV, in a periodic amorphous cell of about 72 metal atoms, made self-consistent at the one k-point (¼, ¼, ¼). Each run begins with a rough one in PBEsol, which in a charged cell gives a BRMIX warning, as it starts from neutral atoms. Every run is a single point at a structure that r²SCAN relaxed in our DFT code, in a cell that a learned potential had quenched. A defect's structure is a minimum from a search about one site. It needn't be the lowest there, nor its charge the stable one. The cell has one defect for about 100 O, and a uniform background cancels any charge. Its O are matched to the perfect film's by the least movement, which also names any vacant site, and a distance from the defect is from the nearest of that site and its H. r²SCAN and LAK are meta-GGAs, and HSE06 is a screened hybrid. A shift is a core electron's binding energy, as XPS sees it, less its element's mean in the perfect cell. An initial-state shift has no hole, and is that of the depth of r²SCAN's 1s level, for the metals too. A shift with the hole comes from the cost in total energy of taking an electron from one atom's O 1s, In 3d, Ga 2p or Zn 2p shell and out of the cell, while the valence electrons relax, without spin, and the atoms and the other core electrons are held. That cost less the 1s level's depth is set against its mean over eight O, or two atoms of that metal, drawn at random from the perfect cell, and the difference is added to the initial-state shift. A defect's cell is aligned with the perfect one on the levels of the half of the atoms that lie furthest from the defect. The atoms described are any hydroxyl's O, the nearest metal to any H on metal and, where electrons are trapped, the nearby metal or pair of metals whose spheres gain most s electrons in r²SCAN. Beside an H, those must also match the metals that hold the electrons in our DFT code. If that leaves no O or no metal, the most changed one is added, which is that within 4 Å whose 1s level the defect moves most, up or down. In, Ga and Zn count as bonded to O within 2.65, 2.35 and 2.5 Å, and to H within 2.45, 2.2 and 2.25, and H to O within 1.3. An initial-state shift can have the wrong sign beside a defect: in our first 450 or so defects, r²SCAN's hole added 0.4 to 1.0 eV at a hydroxyl, and took 0.3 to 1.0 eV from a metal with trapped electrons, 0.2 ± 0.1 from a hydride's metal and 0.1 ± 0.2 from an O beside a vacancy. Beside a charged defect that was alone, with no free carriers, the shifts would be roughly 0.2 eV higher for each positive charge and lower for each negative one, which can be 100% of them, and that isn't added. The few drawn atoms leave the zero of the shifts with a hole unsure by about 0.04 eV, or 8% of a shift of 0.5 eV. In five defects' cells, a cutoff of 600 eV or four k-points moved r²SCAN's shifts by at most 0.01 eV, or 2% of their mean size. Between gases, such shifts were within about 5% of those of PySCF with all electrons, though each metal had only two or three gases. No larger cell was tried, and no second code has repeated a film. Against hydroxyls' measured O 1s shifts in eight crystalline hydroxides and oxyhydroxides, r²SCAN's were 14% (0.16 eV) off on average, mostly too small, which passes our bar of 25%. LAK's and HSE06's were 12% off. In amorphous InGaZnO₄, ZnGa₂O₄ and ZnAl₂O₄, seven separations of O 1s from a metal's line, less the same in that metal's own oxide, were 92% (0.23 eV) off in r²SCAN, which misses that bar, though the sources themselves scatter by 0.1 to 0.3 eV. The shifts of metal–metal bonds in GaSe and InSe had the right sign and were 33% too small, but are too few for a test. No shift at a vacancy or a hydride was checked."], "members": [{"member": "cell 1, site 112", "note": "Its form leaves a lasting rearrangement of the film. Its form is of a sort that in HSE06 is almost never as stable as charge +1, except in Ga-rich films with no In.", "r²SCAN": -0.02}, {"member": "cell 1, site 117", "note": "Its form is shallow in r²SCAN, and may ionise in a larger cell. Its form leaves a lasting rearrangement of the film. Its form is of a sort that in HSE06 is almost never as stable as charge +1, except in Ga-rich films with no In.", "r²SCAN": -0.05}, {"member": "cell 1, site 143", "note": "Its form is shallow in r²SCAN, and may ionise in a larger cell. Its form lies over another that a wider search found at its site. Its form is of a sort that in HSE06 is almost never as stable as charge +1, except in Ga-rich films with no In.", "r²SCAN": -0.12}, {"member": "cell 1, site 152", "note": "Its form is shallow in r²SCAN, and may ionise in a larger cell. Its form leaves a lasting rearrangement of the film. Its form lies over another that a wider search found at its site. Its form is of a sort that in HSE06 is almost never as stable as charge +1, except in Ga-rich films with no In.", "r²SCAN": -0.21}, {"member": "cell 2, site 126", "note": "Its form is shallow in r²SCAN, and may ionise in a larger cell. Its form leaves a lasting rearrangement of the film. Its form is of a sort that in HSE06 is almost never as stable as charge +1, except in Ga-rich films with no In.", "r²SCAN": -0.03}, {"member": "cell 2, site 127", "note": "Its form is shallow in r²SCAN, and may ionise in a larger cell. Its form leaves a lasting rearrangement of the film. Its form is of a sort that in HSE06 is almost never as stable as charge +1, except in Ga-rich films with no In.", "r²SCAN": -0.21}, {"member": "cell 2, site 155", "note": "Its form leaves a lasting rearrangement of the film. Its form lies over another that a wider search found at its site. Its form is of a sort that in HSE06 is almost never as stable as charge +1, except in Ga-rich films with no In.", "r²SCAN": -0.07}, {"member": "cell 2, site 161", "note": "Its form leaves a lasting rearrangement of the film. Its form is of a sort that in HSE06 is almost never as stable as charge +1, except in Ga-rich films with no In.", "r²SCAN": -0.1}, {"member": "cell 3, site 121", "note": "Its form leaves a lasting rearrangement of the film. Its form is of a sort that in HSE06 is almost never as stable as charge +1, except in Ga-rich films with no In.", "r²SCAN": -0.14}, {"member": "cell 3, site 135", "note": "Its form is shallow in r²SCAN, and may ionise in a larger cell. Its form is of a sort that in HSE06 is almost never as stable as charge +1, except in Ga-rich films with no In.", "r²SCAN": -0.1}, {"member": "cell 3, site 151", "note": "Its form is shallow in r²SCAN, and may ionise in a larger cell. Its form is of a sort that in HSE06 is almost never as stable as charge +1, except in Ga-rich films with no In.", "r²SCAN": -0.12}, {"member": "cell 3, site 74", "note": "Its form is shallow in r²SCAN, and may ionise in a larger cell. Its form is of a sort that in HSE06 is almost never as stable as charge +1, except in Ga-rich films with no In.", "r²SCAN": -0.16}, {"member": "cell 4, site 109", "note": "Its form is shallow in r²SCAN, and may ionise in a larger cell. Its form is of a sort that in HSE06 is almost never as stable as charge +1, except in Ga-rich films with no In.", "r²SCAN": 0.04}, {"member": "cell 4, site 117", "note": "Its form leaves a lasting rearrangement of the film. Its form lies over another that a wider search found at its site. Its form is of a sort that in HSE06 is almost never as stable as charge +1, except in Ga-rich films with no In.", "r²SCAN": -0.11}, {"member": "cell 4, site 117, from a search of the whole cell", "note": "Its form leaves a lasting rearrangement of the film. Its form is of a sort that in HSE06 is almost never as stable as charge +1, except in Ga-rich films with no In.", "r²SCAN": -0.07}, {"member": "cell 4, site 155", "note": "Its form is shallow in r²SCAN, and may ionise in a larger cell. Its form is of a sort that in HSE06 is almost never as stable as charge +1, except in Ga-rich films with no In. Its form relaxes to another structure in HSE06.", "r²SCAN": -0.04}, {"member": "cell 4, site 84", "note": "Its form is shallow in r²SCAN, and may ionise in a larger cell. Its form is of a sort that in HSE06 is almost never as stable as charge +1, except in Ga-rich films with no In.", "r²SCAN": 0.11}, {"member": "cell 5, site 106", "note": "Its form is of a sort that in HSE06 is almost never as stable as charge +1, except in Ga-rich films with no In.", "r²SCAN": -0.06}, {"member": "cell 5, site 154", "note": "Its form is shallow in r²SCAN, and may ionise in a larger cell. Its form leaves a lasting rearrangement of the film. Its form is of a sort that in HSE06 is almost never as stable as charge +1, except in Ga-rich films with no In.", "r²SCAN": 0.08}, {"member": "cell 5, site 73", "note": "Its form leaves a lasting rearrangement of the film. Its form is of a sort that in HSE06 is almost never as stable as charge +1, except in Ga-rich films with no In.", "r²SCAN": -0.18}, {"member": "cell 5, site 88", "note": "Its form is shallow in r²SCAN, and may ionise in a larger cell. Its form leaves a lasting rearrangement of the film. Its form is of a sort that in HSE06 is almost never as stable as charge +1, except in Ga-rich films with no In.", "r²SCAN": -0.16}, {"member": "cell 6, site 119", "note": "Its form is of a sort that in HSE06 is almost never as stable as charge +1, except in Ga-rich films with no In.", "r²SCAN": -0.22}, {"member": "cell 6, site 121", "note": "Its form leaves a lasting rearrangement of the film. Its form is of a sort that in HSE06 is almost never as stable as charge +1, except in Ga-rich films with no In.", "r²SCAN": -0.07}, {"member": "cell 6, site 136", "note": "Its form is shallow in r²SCAN, and may ionise in a larger cell. Its form is of a sort that in HSE06 is almost never as stable as charge +1, except in Ga-rich films with no In.", "r²SCAN": -0.15}, {"member": "cell 6, site 148", "note": "Its form is shallow in r²SCAN, and may ionise in a larger cell. Its form leaves a lasting rearrangement of the film. Its form is of a sort that in HSE06 is almost never as stable as charge +1, except in Ga-rich films with no In.", "r²SCAN": 0.04}, {"member": "cell 7, site 115", "note": "Its form leaves a lasting rearrangement of the film. Its form lies over another that a wider search found at its site. Its form is of a sort that in HSE06 is almost never as stable as charge +1, except in Ga-rich films with no In. Its form relaxes to another structure in HSE06.", "r²SCAN": -0.04}, {"member": "cell 7, site 161", "note": "Its form leaves a lasting rearrangement of the film. Its form lies over another that a wider search found at its site. Its form is of a sort that in HSE06 is almost never as stable as charge +1, except in Ga-rich films with no In.", "r²SCAN": -0.05}, {"member": "cell 7, site 72", "note": "Its form is shallow in r²SCAN, and may ionise in a larger cell. Its form is of a sort that in HSE06 is almost never as stable as charge +1, except in Ga-rich films with no In.", "r²SCAN": 0.05}, {"member": "cell 7, site 80", "note": "Its form leaves a lasting rearrangement of the film. Its form is of a sort that in HSE06 is almost never as stable as charge +1, except in Ga-rich films with no In.", "r²SCAN": 0.14}]}, {"quantity": "the change from the perfect film in the number of the cell's O other than a hydroxyl's with an initial-state shift of over +0.8 eV at charge −1 (with two electrons trapped on metals)", "methods_and_checks": ["Plane-wave PAW DFT in VASP 6.6.1, with the potentials In_d, Ga_d_GW, Zn, O and H, at 450 eV, in a periodic amorphous cell of about 72 metal atoms, made self-consistent at the one k-point (¼, ¼, ¼). Each run begins with a rough one in PBEsol, which in a charged cell gives a BRMIX warning, as it starts from neutral atoms. Every run is a single point at a structure that r²SCAN relaxed in our DFT code, in a cell that a learned potential had quenched. A defect's structure is a minimum from a search about one site. It needn't be the lowest there, nor its charge the stable one. The cell has one defect for about 100 O, and a uniform background cancels any charge. Its O are matched to the perfect film's by the least movement, which also names any vacant site, and a distance from the defect is from the nearest of that site and its H. r²SCAN and LAK are meta-GGAs, and HSE06 is a screened hybrid. A shift is a core electron's binding energy, as XPS sees it, less its element's mean in the perfect cell. An initial-state shift has no hole, and is that of the depth of r²SCAN's 1s level, for the metals too. A shift with the hole comes from the cost in total energy of taking an electron from one atom's O 1s, In 3d, Ga 2p or Zn 2p shell and out of the cell, while the valence electrons relax, without spin, and the atoms and the other core electrons are held. That cost less the 1s level's depth is set against its mean over eight O, or two atoms of that metal, drawn at random from the perfect cell, and the difference is added to the initial-state shift. A defect's cell is aligned with the perfect one on the levels of the half of the atoms that lie furthest from the defect. The atoms described are any hydroxyl's O, the nearest metal to any H on metal and, where electrons are trapped, the nearby metal or pair of metals whose spheres gain most s electrons in r²SCAN. Beside an H, those must also match the metals that hold the electrons in our DFT code. If that leaves no O or no metal, the most changed one is added, which is that within 4 Å whose 1s level the defect moves most, up or down. In, Ga and Zn count as bonded to O within 2.65, 2.35 and 2.5 Å, and to H within 2.45, 2.2 and 2.25, and H to O within 1.3. An initial-state shift can have the wrong sign beside a defect: in our first 450 or so defects, r²SCAN's hole added 0.4 to 1.0 eV at a hydroxyl, and took 0.3 to 1.0 eV from a metal with trapped electrons, 0.2 ± 0.1 from a hydride's metal and 0.1 ± 0.2 from an O beside a vacancy. Beside a charged defect that was alone, with no free carriers, the shifts would be roughly 0.2 eV higher for each positive charge and lower for each negative one, which can be 100% of them, and that isn't added. The few drawn atoms leave the zero of the shifts with a hole unsure by about 0.04 eV, or 8% of a shift of 0.5 eV. In five defects' cells, a cutoff of 600 eV or four k-points moved r²SCAN's shifts by at most 0.01 eV, or 2% of their mean size. Between gases, such shifts were within about 5% of those of PySCF with all electrons, though each metal had only two or three gases. No larger cell was tried, and no second code has repeated a film. Against hydroxyls' measured O 1s shifts in eight crystalline hydroxides and oxyhydroxides, r²SCAN's were 14% (0.16 eV) off on average, mostly too small, which passes our bar of 25%. LAK's and HSE06's were 12% off. In amorphous InGaZnO₄, ZnGa₂O₄ and ZnAl₂O₄, seven separations of O 1s from a metal's line, less the same in that metal's own oxide, were 92% (0.23 eV) off in r²SCAN, which misses that bar, though the sources themselves scatter by 0.1 to 0.3 eV. The shifts of metal–metal bonds in GaSe and InSe had the right sign and were 33% too small, but are too few for a test. No shift at a vacancy or a hydride was checked."], "members": [{"member": "cell 1, site 112", "note": "Its form leaves a lasting rearrangement of the film. Its form is of a sort that in HSE06 is almost never as stable as charge +1, except in Ga-rich films with no In.", "r²SCAN": 0.0}, {"member": "cell 1, site 117", "note": "Its form is shallow in r²SCAN, and may ionise in a larger cell. Its form leaves a lasting rearrangement of the film. Its form is of a sort that in HSE06 is almost never as stable as charge +1, except in Ga-rich films with no In.", "r²SCAN": 0.0}, {"member": "cell 1, site 143", "note": "Its form is shallow in r²SCAN, and may ionise in a larger cell. Its form lies over another that a wider search found at its site. Its form is of a sort that in HSE06 is almost never as stable as charge +1, except in Ga-rich films with no In.", "r²SCAN": 0.0}, {"member": "cell 1, site 152", "note": "Its form is shallow in r²SCAN, and may ionise in a larger cell. Its form leaves a lasting rearrangement of the film. Its form lies over another that a wider search found at its site. Its form is of a sort that in HSE06 is almost never as stable as charge +1, except in Ga-rich films with no In.", "r²SCAN": 0.0}, {"member": "cell 2, site 126", "note": "Its form is shallow in r²SCAN, and may ionise in a larger cell. Its form leaves a lasting rearrangement of the film. Its form is of a sort that in HSE06 is almost never as stable as charge +1, except in Ga-rich films with no In.", "r²SCAN": 0.0}, {"member": "cell 2, site 127", "note": "Its form is shallow in r²SCAN, and may ionise in a larger cell. Its form leaves a lasting rearrangement of the film. Its form is of a sort that in HSE06 is almost never as stable as charge +1, except in Ga-rich films with no In.", "r²SCAN": 0.0}, {"member": "cell 2, site 155", "note": "Its form leaves a lasting rearrangement of the film. Its form lies over another that a wider search found at its site. Its form is of a sort that in HSE06 is almost never as stable as charge +1, except in Ga-rich films with no In.", "r²SCAN": 1.0}, {"member": "cell 2, site 161", "note": "Its form leaves a lasting rearrangement of the film. Its form is of a sort that in HSE06 is almost never as stable as charge +1, except in Ga-rich films with no In.", "r²SCAN": 0.0}, {"member": "cell 3, site 121", "note": "Its form leaves a lasting rearrangement of the film. Its form is of a sort that in HSE06 is almost never as stable as charge +1, except in Ga-rich films with no In.", "r²SCAN": 0.0}, {"member": "cell 3, site 135", "note": "Its form is shallow in r²SCAN, and may ionise in a larger cell. Its form is of a sort that in HSE06 is almost never as stable as charge +1, except in Ga-rich films with no In.", "r²SCAN": 0.0}, {"member": "cell 3, site 151", "note": "Its form is shallow in r²SCAN, and may ionise in a larger cell. Its form is of a sort that in HSE06 is almost never as stable as charge +1, except in Ga-rich films with no In.", "r²SCAN": 1.0}, {"member": "cell 3, site 74", "note": "Its form is shallow in r²SCAN, and may ionise in a larger cell. Its form is of a sort that in HSE06 is almost never as stable as charge +1, except in Ga-rich films with no In.", "r²SCAN": 1.0}, {"member": "cell 4, site 109", "note": "Its form is shallow in r²SCAN, and may ionise in a larger cell. Its form is of a sort that in HSE06 is almost never as stable as charge +1, except in Ga-rich films with no In.", "r²SCAN": 2.0}, {"member": "cell 4, site 117", "note": "Its form leaves a lasting rearrangement of the film. Its form lies over another that a wider search found at its site. Its form is of a sort that in HSE06 is almost never as stable as charge +1, except in Ga-rich films with no In.", "r²SCAN": 0.0}, {"member": "cell 4, site 117, from a search of the whole cell", "note": "Its form leaves a lasting rearrangement of the film. Its form is of a sort that in HSE06 is almost never as stable as charge +1, except in Ga-rich films with no In.", "r²SCAN": 1.0}, {"member": "cell 4, site 155", "note": "Its form is shallow in r²SCAN, and may ionise in a larger cell. Its form is of a sort that in HSE06 is almost never as stable as charge +1, except in Ga-rich films with no In. Its form relaxes to another structure in HSE06.", "r²SCAN": 1.0}, {"member": "cell 4, site 84", "note": "Its form is shallow in r²SCAN, and may ionise in a larger cell. Its form is of a sort that in HSE06 is almost never as stable as charge +1, except in Ga-rich films with no In.", "r²SCAN": 0.0}, {"member": "cell 5, site 106", "note": "Its form is of a sort that in HSE06 is almost never as stable as charge +1, except in Ga-rich films with no In.", "r²SCAN": 0.0}, {"member": "cell 5, site 154", "note": "Its form is shallow in r²SCAN, and may ionise in a larger cell. Its form leaves a lasting rearrangement of the film. Its form is of a sort that in HSE06 is almost never as stable as charge +1, except in Ga-rich films with no In.", "r²SCAN": 0.0}, {"member": "cell 5, site 73", "note": "Its form leaves a lasting rearrangement of the film. Its form is of a sort that in HSE06 is almost never as stable as charge +1, except in Ga-rich films with no In.", "r²SCAN": 0.0}, {"member": "cell 5, site 88", "note": "Its form is shallow in r²SCAN, and may ionise in a larger cell. Its form leaves a lasting rearrangement of the film. Its form is of a sort that in HSE06 is almost never as stable as charge +1, except in Ga-rich films with no In.", "r²SCAN": 0.0}, {"member": "cell 6, site 119", "note": "Its form is of a sort that in HSE06 is almost never as stable as charge +1, except in Ga-rich films with no In.", "r²SCAN": 0.0}, {"member": "cell 6, site 121", "note": "Its form leaves a lasting rearrangement of the film. Its form is of a sort that in HSE06 is almost never as stable as charge +1, except in Ga-rich films with no In.", "r²SCAN": -1.0}, {"member": "cell 6, site 136", "note": "Its form is shallow in r²SCAN, and may ionise in a larger cell. Its form is of a sort that in HSE06 is almost never as stable as charge +1, except in Ga-rich films with no In.", "r²SCAN": 0.0}, {"member": "cell 6, site 148", "note": "Its form is shallow in r²SCAN, and may ionise in a larger cell. Its form leaves a lasting rearrangement of the film. Its form is of a sort that in HSE06 is almost never as stable as charge +1, except in Ga-rich films with no In.", "r²SCAN": 0.0}, {"member": "cell 7, site 115", "note": "Its form leaves a lasting rearrangement of the film. Its form lies over another that a wider search found at its site. Its form is of a sort that in HSE06 is almost never as stable as charge +1, except in Ga-rich films with no In. Its form relaxes to another structure in HSE06.", "r²SCAN": 1.0}, {"member": "cell 7, site 161", "note": "Its form leaves a lasting rearrangement of the film. Its form lies over another that a wider search found at its site. Its form is of a sort that in HSE06 is almost never as stable as charge +1, except in Ga-rich films with no In.", "r²SCAN": 0.0}, {"member": "cell 7, site 72", "note": "Its form is shallow in r²SCAN, and may ionise in a larger cell. Its form is of a sort that in HSE06 is almost never as stable as charge +1, except in Ga-rich films with no In.", "r²SCAN": 0.0}, {"member": "cell 7, site 80", "note": "Its form leaves a lasting rearrangement of the film. Its form is of a sort that in HSE06 is almost never as stable as charge +1, except in Ga-rich films with no In.", "r²SCAN": 0.0}]}, {"quantity": "the change from the perfect film in the mean initial-state shift of the O other than a hydroxyl's within 4 Å of the defect at charge +1, in eV", "methods_and_checks": ["Plane-wave PAW DFT in VASP 6.6.1, with the potentials In_d, Ga_d_GW, Zn, O and H, at 450 eV, in a periodic amorphous cell of about 72 metal atoms, made self-consistent at the one k-point (¼, ¼, ¼). Each run begins with a rough one in PBEsol, which in a charged cell gives a BRMIX warning, as it starts from neutral atoms. Every run is a single point at a structure that r²SCAN relaxed in our DFT code, in a cell that a learned potential had quenched. A defect's structure is a minimum from a search about one site. It needn't be the lowest there, nor its charge the stable one. The cell has one defect for about 100 O, and a uniform background cancels any charge. Its O are matched to the perfect film's by the least movement, which also names any vacant site, and a distance from the defect is from the nearest of that site and its H. r²SCAN and LAK are meta-GGAs, and HSE06 is a screened hybrid. A shift is a core electron's binding energy, as XPS sees it, less its element's mean in the perfect cell. An initial-state shift has no hole, and is that of the depth of r²SCAN's 1s level, for the metals too. A shift with the hole comes from the cost in total energy of taking an electron from one atom's O 1s, In 3d, Ga 2p or Zn 2p shell and out of the cell, while the valence electrons relax, without spin, and the atoms and the other core electrons are held. That cost less the 1s level's depth is set against its mean over eight O, or two atoms of that metal, drawn at random from the perfect cell, and the difference is added to the initial-state shift. A defect's cell is aligned with the perfect one on the levels of the half of the atoms that lie furthest from the defect. The atoms described are any hydroxyl's O, the nearest metal to any H on metal and, where electrons are trapped, the nearby metal or pair of metals whose spheres gain most s electrons in r²SCAN. Beside an H, those must also match the metals that hold the electrons in our DFT code. If that leaves no O or no metal, the most changed one is added, which is that within 4 Å whose 1s level the defect moves most, up or down. In, Ga and Zn count as bonded to O within 2.65, 2.35 and 2.5 Å, and to H within 2.45, 2.2 and 2.25, and H to O within 1.3. An initial-state shift can have the wrong sign beside a defect: in our first 450 or so defects, r²SCAN's hole added 0.4 to 1.0 eV at a hydroxyl, and took 0.3 to 1.0 eV from a metal with trapped electrons, 0.2 ± 0.1 from a hydride's metal and 0.1 ± 0.2 from an O beside a vacancy. Beside a charged defect that was alone, with no free carriers, the shifts would be roughly 0.2 eV higher for each positive charge and lower for each negative one, which can be 100% of them, and that isn't added. The few drawn atoms leave the zero of the shifts with a hole unsure by about 0.04 eV, or 8% of a shift of 0.5 eV. In five defects' cells, a cutoff of 600 eV or four k-points moved r²SCAN's shifts by at most 0.01 eV, or 2% of their mean size. Between gases, such shifts were within about 5% of those of PySCF with all electrons, though each metal had only two or three gases. No larger cell was tried, and no second code has repeated a film. Against hydroxyls' measured O 1s shifts in eight crystalline hydroxides and oxyhydroxides, r²SCAN's were 14% (0.16 eV) off on average, mostly too small, which passes our bar of 25%. LAK's and HSE06's were 12% off. In amorphous InGaZnO₄, ZnGa₂O₄ and ZnAl₂O₄, seven separations of O 1s from a metal's line, less the same in that metal's own oxide, were 92% (0.23 eV) off in r²SCAN, which misses that bar, though the sources themselves scatter by 0.1 to 0.3 eV. The shifts of metal–metal bonds in GaSe and InSe had the right sign and were 33% too small, but are too few for a test. No shift at a vacancy or a hydride was checked."], "members": [{"member": "cell 1, site 112", "r²SCAN": 0.12}, {"member": "cell 1, site 117", "r²SCAN": 0.11}, {"member": "cell 1, site 143", "r²SCAN": 0.11}, {"member": "cell 1, site 152", "note": "Its form lies over another that a wider search found at its site.", "r²SCAN": 0.18}, {"member": "cell 2, site 126", "r²SCAN": -0.03}, {"member": "cell 2, site 127", "r²SCAN": 0.14}, {"member": "cell 2, site 155", "r²SCAN": -0.02}, {"member": "cell 2, site 161", "note": "Its form leaves a lasting rearrangement of the film.", "r²SCAN": 0.03}, {"member": "cell 3, site 121", "r²SCAN": 0.06}, {"member": "cell 3, site 135", "note": "Its form lies over another that a wider search found at its site.", "r²SCAN": 0.13}, {"member": "cell 3, site 151", "r²SCAN": 0.12}, {"member": "cell 3, site 74", "r²SCAN": 0.16}, {"member": "cell 4, site 109", "note": "Its form leaves a lasting rearrangement of the film.", "r²SCAN": 0.06}, {"member": "cell 4, site 117", "note": "Its form leaves a lasting rearrangement of the film.", "r²SCAN": 0.02}, {"member": "cell 4, site 155", "r²SCAN": 0.12}, {"member": "cell 4, site 84", "note": "Its form leaves a lasting rearrangement of the film.", "r²SCAN": 0.06}, {"member": "cell 5, site 106", "note": "Its form lies over another that a wider search found at its site.", "r²SCAN": 0.1}, {"member": "cell 5, site 106, from a later search", "note": "Its form leaves a lasting rearrangement of the film.", "r²SCAN": -0.1}, {"member": "cell 5, site 154", "note": "Its form leaves a lasting rearrangement of the film.", "r²SCAN": 0.1}, {"member": "cell 5, site 73", "note": "Its form leaves a lasting rearrangement of the film.", "r²SCAN": 0.05}, {"member": "cell 5, site 88", "r²SCAN": 0.22}, {"member": "cell 6, site 119", "r²SCAN": 0.06}, {"member": "cell 6, site 121", "note": "Its form leaves a lasting rearrangement of the film.", "r²SCAN": 0.12}, {"member": "cell 6, site 136", "r²SCAN": 0.12}, {"member": "cell 6, site 148", "note": "Its form leaves a lasting rearrangement of the film.", "r²SCAN": -0.04}, {"member": "cell 7, site 115", "note": "Its form leaves a lasting rearrangement of the film.", "r²SCAN": 0.09}, {"member": "cell 7, site 161", "note": "Its form leaves a lasting rearrangement of the film.", "r²SCAN": 0.12}, {"member": "cell 7, site 72", "r²SCAN": 0.14}, {"member": "cell 7, site 80", "r²SCAN": 0.13}]}, {"quantity": "the change from the perfect film in the number of the cell's O other than a hydroxyl's with an initial-state shift of over +0.8 eV at charge +1", "methods_and_checks": ["Plane-wave PAW DFT in VASP 6.6.1, with the potentials In_d, Ga_d_GW, Zn, O and H, at 450 eV, in a periodic amorphous cell of about 72 metal atoms, made self-consistent at the one k-point (¼, ¼, ¼). Each run begins with a rough one in PBEsol, which in a charged cell gives a BRMIX warning, as it starts from neutral atoms. Every run is a single point at a structure that r²SCAN relaxed in our DFT code, in a cell that a learned potential had quenched. A defect's structure is a minimum from a search about one site. It needn't be the lowest there, nor its charge the stable one. The cell has one defect for about 100 O, and a uniform background cancels any charge. Its O are matched to the perfect film's by the least movement, which also names any vacant site, and a distance from the defect is from the nearest of that site and its H. r²SCAN and LAK are meta-GGAs, and HSE06 is a screened hybrid. A shift is a core electron's binding energy, as XPS sees it, less its element's mean in the perfect cell. An initial-state shift has no hole, and is that of the depth of r²SCAN's 1s level, for the metals too. A shift with the hole comes from the cost in total energy of taking an electron from one atom's O 1s, In 3d, Ga 2p or Zn 2p shell and out of the cell, while the valence electrons relax, without spin, and the atoms and the other core electrons are held. That cost less the 1s level's depth is set against its mean over eight O, or two atoms of that metal, drawn at random from the perfect cell, and the difference is added to the initial-state shift. A defect's cell is aligned with the perfect one on the levels of the half of the atoms that lie furthest from the defect. The atoms described are any hydroxyl's O, the nearest metal to any H on metal and, where electrons are trapped, the nearby metal or pair of metals whose spheres gain most s electrons in r²SCAN. Beside an H, those must also match the metals that hold the electrons in our DFT code. If that leaves no O or no metal, the most changed one is added, which is that within 4 Å whose 1s level the defect moves most, up or down. In, Ga and Zn count as bonded to O within 2.65, 2.35 and 2.5 Å, and to H within 2.45, 2.2 and 2.25, and H to O within 1.3. An initial-state shift can have the wrong sign beside a defect: in our first 450 or so defects, r²SCAN's hole added 0.4 to 1.0 eV at a hydroxyl, and took 0.3 to 1.0 eV from a metal with trapped electrons, 0.2 ± 0.1 from a hydride's metal and 0.1 ± 0.2 from an O beside a vacancy. Beside a charged defect that was alone, with no free carriers, the shifts would be roughly 0.2 eV higher for each positive charge and lower for each negative one, which can be 100% of them, and that isn't added. The few drawn atoms leave the zero of the shifts with a hole unsure by about 0.04 eV, or 8% of a shift of 0.5 eV. In five defects' cells, a cutoff of 600 eV or four k-points moved r²SCAN's shifts by at most 0.01 eV, or 2% of their mean size. Between gases, such shifts were within about 5% of those of PySCF with all electrons, though each metal had only two or three gases. No larger cell was tried, and no second code has repeated a film. Against hydroxyls' measured O 1s shifts in eight crystalline hydroxides and oxyhydroxides, r²SCAN's were 14% (0.16 eV) off on average, mostly too small, which passes our bar of 25%. LAK's and HSE06's were 12% off. In amorphous InGaZnO₄, ZnGa₂O₄ and ZnAl₂O₄, seven separations of O 1s from a metal's line, less the same in that metal's own oxide, were 92% (0.23 eV) off in r²SCAN, which misses that bar, though the sources themselves scatter by 0.1 to 0.3 eV. The shifts of metal–metal bonds in GaSe and InSe had the right sign and were 33% too small, but are too few for a test. No shift at a vacancy or a hydride was checked."], "members": [{"member": "cell 1, site 112", "r²SCAN": 0.0}, {"member": "cell 1, site 117", "r²SCAN": 0.0}, {"member": "cell 1, site 143", "r²SCAN": 0.0}, {"member": "cell 1, site 152", "note": "Its form lies over another that a wider search found at its site.", "r²SCAN": 1.0}, {"member": "cell 2, site 126", "r²SCAN": 2.0}, {"member": "cell 2, site 127", "r²SCAN": 3.0}, {"member": "cell 2, site 155", "r²SCAN": 0.0}, {"member": "cell 2, site 161", "note": "Its form leaves a lasting rearrangement of the film.", "r²SCAN": 0.0}, {"member": "cell 3, site 121", "r²SCAN": 0.0}, {"member": "cell 3, site 135", "note": "Its form lies over another that a wider search found at its site.", "r²SCAN": 0.0}, {"member": "cell 3, site 151", "r²SCAN": 0.0}, {"member": "cell 3, site 74", "r²SCAN": 0.0}, {"member": "cell 4, site 109", "note": "Its form leaves a lasting rearrangement of the film.", "r²SCAN": 0.0}, {"member": "cell 4, site 117", "note": "Its form leaves a lasting rearrangement of the film.", "r²SCAN": 0.0}, {"member": "cell 4, site 155", "r²SCAN": 2.0}, {"member": "cell 4, site 84", "note": "Its form leaves a lasting rearrangement of the film.", "r²SCAN": 1.0}, {"member": "cell 5, site 106", "note": "Its form lies over another that a wider search found at its site.", "r²SCAN": 0.0}, {"member": "cell 5, site 106, from a later search", "note": "Its form leaves a lasting rearrangement of the film.", "r²SCAN": 0.0}, {"member": "cell 5, site 154", "note": "Its form leaves a lasting rearrangement of the film.", "r²SCAN": 0.0}, {"member": "cell 5, site 73", "note": "Its form leaves a lasting rearrangement of the film.", "r²SCAN": 0.0}, {"member": "cell 5, site 88", "r²SCAN": 2.0}, {"member": "cell 6, site 119", "r²SCAN": 1.0}, {"member": "cell 6, site 121", "note": "Its form leaves a lasting rearrangement of the film.", "r²SCAN": 1.0}, {"member": "cell 6, site 136", "r²SCAN": 0.0}, {"member": "cell 6, site 148", "note": "Its form leaves a lasting rearrangement of the film.", "r²SCAN": 0.0}, {"member": "cell 7, site 115", "note": "Its form leaves a lasting rearrangement of the film.", "r²SCAN": 2.0}, {"member": "cell 7, site 161", "note": "Its form leaves a lasting rearrangement of the film.", "r²SCAN": 0.0}, {"member": "cell 7, site 72", "r²SCAN": 0.0}, {"member": "cell 7, site 80", "r²SCAN": 0.0}]}, {"quantity": "the In 3d shift of a metal with a share of the trapped electrons at charge −1 (with two electrons trapped on metals), with the hole, in eV", "methods_and_checks": ["Plane-wave PAW DFT in VASP 6.6.1, with the potentials In_d, Ga_d_GW, Zn, O and H, at 450 eV, in a periodic amorphous cell of about 72 metal atoms, made self-consistent at the one k-point (¼, ¼, ¼). Each run begins with a rough one in PBEsol, which in a charged cell gives a BRMIX warning, as it starts from neutral atoms. Every run is a single point at a structure that r²SCAN relaxed in our DFT code, in a cell that a learned potential had quenched. A defect's structure is a minimum from a search about one site. It needn't be the lowest there, nor its charge the stable one. The cell has one defect for about 100 O, and a uniform background cancels any charge. Its O are matched to the perfect film's by the least movement, which also names any vacant site, and a distance from the defect is from the nearest of that site and its H. r²SCAN and LAK are meta-GGAs, and HSE06 is a screened hybrid. A shift is a core electron's binding energy, as XPS sees it, less its element's mean in the perfect cell. An initial-state shift has no hole, and is that of the depth of r²SCAN's 1s level, for the metals too. A shift with the hole comes from the cost in total energy of taking an electron from one atom's O 1s, In 3d, Ga 2p or Zn 2p shell and out of the cell, while the valence electrons relax, without spin, and the atoms and the other core electrons are held. That cost less the 1s level's depth is set against its mean over eight O, or two atoms of that metal, drawn at random from the perfect cell, and the difference is added to the initial-state shift. A defect's cell is aligned with the perfect one on the levels of the half of the atoms that lie furthest from the defect. The atoms described are any hydroxyl's O, the nearest metal to any H on metal and, where electrons are trapped, the nearby metal or pair of metals whose spheres gain most s electrons in r²SCAN. Beside an H, those must also match the metals that hold the electrons in our DFT code. If that leaves no O or no metal, the most changed one is added, which is that within 4 Å whose 1s level the defect moves most, up or down. In, Ga and Zn count as bonded to O within 2.65, 2.35 and 2.5 Å, and to H within 2.45, 2.2 and 2.25, and H to O within 1.3. An initial-state shift can have the wrong sign beside a defect: in our first 450 or so defects, r²SCAN's hole added 0.4 to 1.0 eV at a hydroxyl, and took 0.3 to 1.0 eV from a metal with trapped electrons, 0.2 ± 0.1 from a hydride's metal and 0.1 ± 0.2 from an O beside a vacancy. Beside a charged defect that was alone, with no free carriers, the shifts would be roughly 0.2 eV higher for each positive charge and lower for each negative one, which can be 100% of them, and that isn't added. The few drawn atoms leave the zero of the shifts with a hole unsure by about 0.04 eV, or 8% of a shift of 0.5 eV. In five defects' cells, a cutoff of 600 eV or four k-points moved r²SCAN's shifts by at most 0.01 eV, or 2% of their mean size. Between gases, such shifts were within about 5% of those of PySCF with all electrons, though each metal had only two or three gases. No larger cell was tried, and no second code has repeated a film. Against hydroxyls' measured O 1s shifts in eight crystalline hydroxides and oxyhydroxides, r²SCAN's were 14% (0.16 eV) off on average, mostly too small, which passes our bar of 25%. LAK's and HSE06's were 12% off. In amorphous InGaZnO₄, ZnGa₂O₄ and ZnAl₂O₄, seven separations of O 1s from a metal's line, less the same in that metal's own oxide, were 92% (0.23 eV) off in r²SCAN, which misses that bar, though the sources themselves scatter by 0.1 to 0.3 eV. The shifts of metal–metal bonds in GaSe and InSe had the right sign and were 33% too small, but are too few for a test. No shift at a vacancy or a hydride was checked."], "members": [{"member": "cell 1, site 112, In 11 (4 O)", "note": "Its form leaves a lasting rearrangement of the film. Its form is of a sort that in HSE06 is almost never as stable as charge +1, except in Ga-rich films with no In.", "r²SCAN": -0.09, "LAK": -0.13, "HSE06": -0.09}, {"member": "cell 1, site 112, In 22 (3 O)", "note": "Its form leaves a lasting rearrangement of the film. Its form is of a sort that in HSE06 is almost never as stable as charge +1, except in Ga-rich films with no In.", "r²SCAN": 0.17, "LAK": 0.16, "HSE06": 0.18}, {"note": "Its form is shallow in r²SCAN, and may ionise in a larger cell. Its form leaves a lasting rearrangement of the film. Its form is of a sort that in HSE06 is almost never as stable as charge +1, except in Ga-rich films with no In.", "r²SCAN": -0.65, "LAK": -0.66, "HSE06": -0.76}, {"member": "cell 2, site 127, In 18 (4 O)", "note": "Its form is shallow in r²SCAN, and may ionise in a larger cell. Its form leaves a lasting rearrangement of the film. Its form is of a sort that in HSE06 is almost never as stable as charge +1, except in Ga-rich films with no In.", "r²SCAN": -0.61, "LAK": -0.62, "HSE06": -0.71}, {"member": "cell 2, site 155, In 6 (4 O)", "note": "Its form leaves a lasting rearrangement of the film. Its form lies over another that a wider search found at its site. Its form is of a sort that in HSE06 is almost never as stable as charge +1, except in Ga-rich films with no In.", "r²SCAN": 0.01, "LAK": -0.02, "HSE06": -0.02}, {"member": "cell 2, site 161, In 18 (3 O)", "note": "Its form leaves a lasting rearrangement of the film. Its form is of a sort that in HSE06 is almost never as stable as charge +1, except in Ga-rich films with no In.", "r²SCAN": -0.38, "HSE06": -0.43}, {"member": "cell 3, site 121, In 0 (4 O)", "note": "Its form leaves a lasting rearrangement of the film. Its form is of a sort that in HSE06 is almost never as stable as charge +1, except in Ga-rich films with no In.", "r²SCAN": -0.04, "LAK": -0.04, "HSE06": -0.06}, {"member": "cell 3, site 135, In 21 (5 O)", "note": "Its form is shallow in r²SCAN, and may ionise in a larger cell. Its form is of a sort that in HSE06 is almost never as stable as charge +1, except in Ga-rich films with no In.", "r²SCAN": -0.94, "LAK": -0.96, "HSE06": -1.11}, {"member": "cell 3, site 151, In 21 (5 O)", "note": "Its form is shallow in r²SCAN, and may ionise in a larger cell. Its form is of a sort that in HSE06 is almost never as stable as charge +1, except in Ga-rich films with no In.", "r²SCAN": -0.82, "LAK": -0.85, "HSE06": -0.99}, {"member": "cell 3, site 74, In 21 (5 O)", "note": "Its form is shallow in r²SCAN, and may ionise in a larger cell. Its form is of a sort that in HSE06 is almost never as stable as charge +1, except in Ga-rich films with no In.", "r²SCAN": -0.65, "LAK": -0.65, "HSE06": -0.78}, {"member": "cell 4, site 109, In 16 (5 O)", "note": "Its form is shallow in r²SCAN, and may ionise in a larger cell. Its form is of a sort that in HSE06 is almost never as stable as charge +1, except in Ga-rich films with no In.", "r²SCAN": -1.04, "LAK": -1.07, "HSE06": -1.22}, {"member": "cell 4, site 117, In 17 (4 O)", "note": "Its form leaves a lasting rearrangement of the film. Its form lies over another that a wider search found at its site. Its form is of a sort that in HSE06 is almost never as stable as charge +1, except in Ga-rich films with no In.", "r²SCAN": -0.13, "LAK": -0.1, "HSE06": -0.15}, {"member": "cell 4, site 117, from a search of the whole cell, In 16 (4 O)", "note": "Its form leaves a lasting rearrangement of the film. Its form is of a sort that in HSE06 is almost never as stable as charge +1, except in Ga-rich films with no In.", "r²SCAN": -0.49, "LAK": -0.49, "HSE06": -0.54}, {"member": "cell 4, site 155, In 11 (2 O)", "note": "Its form is shallow in r²SCAN, and may ionise in a larger cell. Its form is of a sort that in HSE06 is almost never as stable as charge +1, except in Ga-rich films with no In. Its form relaxes to another structure in HSE06.", "r²SCAN": -0.6, "LAK": -0.63, "HSE06": -0.68}, {"member": "cell 4, site 84, In 8 (3 O)", "note": "Its form is shallow in r²SCAN, and may ionise in a larger cell. Its form is of a sort that in HSE06 is almost never as stable as charge +1, except in Ga-rich films with no In.", "r²SCAN": -0.71, "LAK": -0.7, "HSE06": -0.88}, {"member": "cell 5, site 106, In 10 (4 O)", "note": "Its form is of a sort that in HSE06 is almost never as stable as charge +1, except in Ga-rich films with no In.", "r²SCAN": -0.3, "LAK": -0.31, "HSE06": -0.35}, {"member": "cell 5, site 154, In 9 (4 O)", "note": "Its form is shallow in r²SCAN, and may ionise in a larger cell. Its form leaves a lasting rearrangement of the film. Its form is of a sort that in HSE06 is almost never as stable as charge +1, except in Ga-rich films with no In.", "r²SCAN": -0.63, "LAK": -0.65, "HSE06": -0.75}, {"member": "cell 5, site 73, In 10 (3 O)", "note": "Its form leaves a lasting rearrangement of the film. Its form is of a sort that in HSE06 is almost never as stable as charge +1, except in Ga-rich films with no In.", "r²SCAN": -0.06, "LAK": -0.07, "HSE06": -0.08}, {"member": "cell 5, site 73, In 8 (4 O)", "note": "Its form leaves a lasting rearrangement of the film. Its form is of a sort that in HSE06 is almost never as stable as charge +1, except in Ga-rich films with no In.", "r²SCAN": -0.13, "LAK": -0.16, "HSE06": -0.14}, {"member": "cell 6, site 119, In 16 (4 O)", "note": "Its form is of a sort that in HSE06 is almost never as stable as charge +1, except in Ga-rich films with no In.", "r²SCAN": -0.62, "LAK": -0.66, "HSE06": -0.71}, {"member": "cell 6, site 121, In 9 (4 O)", "note": "Its form leaves a lasting rearrangement of the film. Its form is of a sort that in HSE06 is almost never as stable as charge +1, except in Ga-rich films with no In.", "r²SCAN": -0.28, "LAK": -0.3, "HSE06": -0.36}, {"member": "cell 6, site 136, In 1 (4 O)", "note": "Its form is shallow in r²SCAN, and may ionise in a larger cell. Its form is of a sort that in HSE06 is almost never as stable as charge +1, except in Ga-rich films with no In.", "r²SCAN": -0.59, "LAK": -0.63, "HSE06": -0.69}, {"member": "cell 6, site 136, In 2 (5 O)", "note": "Its form is shallow in r²SCAN, and may ionise in a larger cell. Its form is of a sort that in HSE06 is almost never as stable as charge +1, except in Ga-rich films with no In.", "r²SCAN": -0.66, "LAK": -0.71, "HSE06": -0.78}, {"member": "cell 6, site 148, In 16 (3 O)", "note": "Its form is shallow in r²SCAN, and may ionise in a larger cell. Its form leaves a lasting rearrangement of the film. Its form is of a sort that in HSE06 is almost never as stable as charge +1, except in Ga-rich films with no In.", "r²SCAN": -0.81, "LAK": -0.89, "HSE06": -0.94}, {"note": "Its form leaves a lasting rearrangement of the film. Its form lies over another that a wider search found at its site. Its form is of a sort that in HSE06 is almost never as stable as charge +1, except in Ga-rich films with no In. Its form relaxes to another structure in HSE06.", "r²SCAN": -0.21, "LAK": -0.19, "HSE06": -0.22}, {"member": "cell 7, site 161, In 20 (4 O)", "note": "Its form leaves a lasting rearrangement of the film. Its form lies over another that a wider search found at its site. Its form is of a sort that in HSE06 is almost never as stable as charge +1, except in Ga-rich films with no In.", "r²SCAN": -0.05, "LAK": -0.04, "HSE06": -0.06}, {"member": "cell 7, site 72, In 20 (5 O)", "note": "Its form is shallow in r²SCAN, and may ionise in a larger cell. Its form is of a sort that in HSE06 is almost never as stable as charge +1, except in Ga-rich films with no In.", "r²SCAN": -0.56, "LAK": -0.54, "HSE06": -0.65}, {"member": "cell 7, site 80, In 16 (5 O)", "note": "Its form leaves a lasting rearrangement of the film. Its form is of a sort that in HSE06 is almost never as stable as charge +1, except in Ga-rich films with no In.", "r²SCAN": -0.3, "LAK": -0.3, "HSE06": -0.33}, {"member": "cell 7, site 80, In 4 (4 O)", "note": "Its form leaves a lasting rearrangement of the film. Its form is of a sort that in HSE06 is almost never as stable as charge +1, except in Ga-rich films with no In.", "r²SCAN": -0.18, "LAK": -0.18, "HSE06": -0.18}]}, {"quantity": "the In 3d shift of the nearest metal to an H on metal at charge −1, with the hole, in eV", "methods_and_checks": ["Plane-wave PAW DFT in VASP 6.6.1, with the potentials In_d, Ga_d_GW, Zn, O and H, at 450 eV, in a periodic amorphous cell of about 72 metal atoms, made self-consistent at the one k-point (¼, ¼, ¼). Each run begins with a rough one in PBEsol, which in a charged cell gives a BRMIX warning, as it starts from neutral atoms. Every run is a single point at a structure that r²SCAN relaxed in our DFT code, in a cell that a learned potential had quenched. A defect's structure is a minimum from a search about one site. It needn't be the lowest there, nor its charge the stable one. The cell has one defect for about 100 O, and a uniform background cancels any charge. Its O are matched to the perfect film's by the least movement, which also names any vacant site, and a distance from the defect is from the nearest of that site and its H. r²SCAN and LAK are meta-GGAs, and HSE06 is a screened hybrid. A shift is a core electron's binding energy, as XPS sees it, less its element's mean in the perfect cell. An initial-state shift has no hole, and is that of the depth of r²SCAN's 1s level, for the metals too. A shift with the hole comes from the cost in total energy of taking an electron from one atom's O 1s, In 3d, Ga 2p or Zn 2p shell and out of the cell, while the valence electrons relax, without spin, and the atoms and the other core electrons are held. That cost less the 1s level's depth is set against its mean over eight O, or two atoms of that metal, drawn at random from the perfect cell, and the difference is added to the initial-state shift. A defect's cell is aligned with the perfect one on the levels of the half of the atoms that lie furthest from the defect. The atoms described are any hydroxyl's O, the nearest metal to any H on metal and, where electrons are trapped, the nearby metal or pair of metals whose spheres gain most s electrons in r²SCAN. Beside an H, those must also match the metals that hold the electrons in our DFT code. If that leaves no O or no metal, the most changed one is added, which is that within 4 Å whose 1s level the defect moves most, up or down. In, Ga and Zn count as bonded to O within 2.65, 2.35 and 2.5 Å, and to H within 2.45, 2.2 and 2.25, and H to O within 1.3. An initial-state shift can have the wrong sign beside a defect: in our first 450 or so defects, r²SCAN's hole added 0.4 to 1.0 eV at a hydroxyl, and took 0.3 to 1.0 eV from a metal with trapped electrons, 0.2 ± 0.1 from a hydride's metal and 0.1 ± 0.2 from an O beside a vacancy. Beside a charged defect that was alone, with no free carriers, the shifts would be roughly 0.2 eV higher for each positive charge and lower for each negative one, which can be 100% of them, and that isn't added. The few drawn atoms leave the zero of the shifts with a hole unsure by about 0.04 eV, or 8% of a shift of 0.5 eV. In five defects' cells, a cutoff of 600 eV or four k-points moved r²SCAN's shifts by at most 0.01 eV, or 2% of their mean size. Between gases, such shifts were within about 5% of those of PySCF with all electrons, though each metal had only two or three gases. No larger cell was tried, and no second code has repeated a film. Against hydroxyls' measured O 1s shifts in eight crystalline hydroxides and oxyhydroxides, r²SCAN's were 14% (0.16 eV) off on average, mostly too small, which passes our bar of 25%. LAK's and HSE06's were 12% off. In amorphous InGaZnO₄, ZnGa₂O₄ and ZnAl₂O₄, seven separations of O 1s from a metal's line, less the same in that metal's own oxide, were 92% (0.23 eV) off in r²SCAN, which misses that bar, though the sources themselves scatter by 0.1 to 0.3 eV. The shifts of metal–metal bonds in GaSe and InSe had the right sign and were 33% too small, but are too few for a test. No shift at a vacancy or a hydride was checked."], "members": [{"member": "cell 1, site 112, In 9 (5 O and 1 H)", "note": "Its form leaves a lasting rearrangement of the film. Its form is of a sort that usually isn't the lowest at this charge.", "r²SCAN": -0.06, "LAK": -0.07, "HSE06": -0.09}, {"member": "cell 1, site 152, In 23 (4 O and 1 H)", "note": "Its form is of a sort that usually isn't the lowest at this charge.", "r²SCAN": -0.09, "LAK": -0.1, "HSE06": -0.1}, {"member": "cell 3, site 121, In 19 (5 O and 1 H)", "note": "Its form leaves a lasting rearrangement of the film. Its form is of a sort that usually isn't the lowest at this charge.", "r²SCAN": -0.18, "LAK": -0.19, "HSE06": -0.17}, {"member": "cell 5, site 106, In 5 (4 O and 1 H)", "note": "Its form leaves a lasting rearrangement of the film. Its form is of a sort that usually isn't the lowest at this charge.", "r²SCAN": 0.01, "LAK": 0.0, "HSE06": 0.01}, {"member": "cell 6, site 148, In 16 (4 O and 1 H)", "note": "Its form is of a sort that usually isn't the lowest at this charge.", "r²SCAN": -0.31, "LAK": -0.35, "HSE06": -0.35}, {"note": "Its form is of a sort that usually isn't the lowest at this charge.", "r²SCAN": -0.27, "LAK": -0.27, "HSE06": -0.28}], "agreement": {"margin": 0.05, "all methods": {"on_each_member's_sign": {"agree": 5, "disagree": 0, "too_close_to_tell": 1}, "on_each_pair's_order": {"agree": 13, "disagree": 0, "too_close_to_tell": 2}}, "LAK against r²SCAN": {"on_each_member's_sign": {"agree": 5, "disagree": 0, "too_close_to_tell": 1}, "on_each_pair's_order": {"agree": 13, "disagree": 0, "too_close_to_tell": 2}, "mean_difference": -0.0133, "mean_absolute_difference_as_percent_of_the_mean_size": 8.7, "mean_absolute_difference_in_changes_between_members_as_percent_of_their_mean_size": 8.6}, "HSE06 against r²SCAN": {"on_each_member's_sign": {"agree": 5, "disagree": 0, "too_close_to_tell": 1}, "on_each_pair's_order": {"agree": 13, "disagree": 0, "too_close_to_tell": 2}, "mean_difference": -0.0133, "mean_absolute_difference_as_percent_of_the_mean_size": 10.9, "mean_absolute_difference_in_changes_between_members_as_percent_of_their_mean_size": 14.7}}}, {"quantity": "the In 3d shift of the most changed metal within 4 Å at charge +1, with the hole, in eV", "methods_and_checks": ["Plane-wave PAW DFT in VASP 6.6.1, with the potentials In_d, Ga_d_GW, Zn, O and H, at 450 eV, in a periodic amorphous cell of about 72 metal atoms, made self-consistent at the one k-point (¼, ¼, ¼). Each run begins with a rough one in PBEsol, which in a charged cell gives a BRMIX warning, as it starts from neutral atoms. Every run is a single point at a structure that r²SCAN relaxed in our DFT code, in a cell that a learned potential had quenched. A defect's structure is a minimum from a search about one site. It needn't be the lowest there, nor its charge the stable one. The cell has one defect for about 100 O, and a uniform background cancels any charge. Its O are matched to the perfect film's by the least movement, which also names any vacant site, and a distance from the defect is from the nearest of that site and its H. r²SCAN and LAK are meta-GGAs, and HSE06 is a screened hybrid. A shift is a core electron's binding energy, as XPS sees it, less its element's mean in the perfect cell. An initial-state shift has no hole, and is that of the depth of r²SCAN's 1s level, for the metals too. A shift with the hole comes from the cost in total energy of taking an electron from one atom's O 1s, In 3d, Ga 2p or Zn 2p shell and out of the cell, while the valence electrons relax, without spin, and the atoms and the other core electrons are held. That cost less the 1s level's depth is set against its mean over eight O, or two atoms of that metal, drawn at random from the perfect cell, and the difference is added to the initial-state shift. A defect's cell is aligned with the perfect one on the levels of the half of the atoms that lie furthest from the defect. The atoms described are any hydroxyl's O, the nearest metal to any H on metal and, where electrons are trapped, the nearby metal or pair of metals whose spheres gain most s electrons in r²SCAN. Beside an H, those must also match the metals that hold the electrons in our DFT code. If that leaves no O or no metal, the most changed one is added, which is that within 4 Å whose 1s level the defect moves most, up or down. In, Ga and Zn count as bonded to O within 2.65, 2.35 and 2.5 Å, and to H within 2.45, 2.2 and 2.25, and H to O within 1.3. An initial-state shift can have the wrong sign beside a defect: in our first 450 or so defects, r²SCAN's hole added 0.4 to 1.0 eV at a hydroxyl, and took 0.3 to 1.0 eV from a metal with trapped electrons, 0.2 ± 0.1 from a hydride's metal and 0.1 ± 0.2 from an O beside a vacancy. Beside a charged defect that was alone, with no free carriers, the shifts would be roughly 0.2 eV higher for each positive charge and lower for each negative one, which can be 100% of them, and that isn't added. The few drawn atoms leave the zero of the shifts with a hole unsure by about 0.04 eV, or 8% of a shift of 0.5 eV. In five defects' cells, a cutoff of 600 eV or four k-points moved r²SCAN's shifts by at most 0.01 eV, or 2% of their mean size. Between gases, such shifts were within about 5% of those of PySCF with all electrons, though each metal had only two or three gases. No larger cell was tried, and no second code has repeated a film. Against hydroxyls' measured O 1s shifts in eight crystalline hydroxides and oxyhydroxides, r²SCAN's were 14% (0.16 eV) off on average, mostly too small, which passes our bar of 25%. LAK's and HSE06's were 12% off. In amorphous InGaZnO₄, ZnGa₂O₄ and ZnAl₂O₄, seven separations of O 1s from a metal's line, less the same in that metal's own oxide, were 92% (0.23 eV) off in r²SCAN, which misses that bar, though the sources themselves scatter by 0.1 to 0.3 eV. The shifts of metal–metal bonds in GaSe and InSe had the right sign and were 33% too small, but are too few for a test. No shift at a vacancy or a hydride was checked."], "members": [{"member": "cell 1, site 112, In 9 (5 O)", "r²SCAN": 0.55, "LAK": 0.57, "HSE06": 0.61}, {"member": "cell 1, site 117, In 18 (6 O)", "r²SCAN": -0.49, "LAK": -0.53, "HSE06": -0.5}, {"member": "cell 1, site 143, In 1 (5 O)", "r²SCAN": -0.01, "LAK": -0.05, "HSE06": 0.02}, {"member": "cell 1, site 152, In 23 (6 O)", "note": "Its form lies over another that a wider search found at its site.", "r²SCAN": 0.38}, {"member": "cell 3, site 121, In 22 (4 O)", "r²SCAN": 0.59, "LAK": 0.58, "HSE06": 0.67}, {"member": "cell 3, site 74, In 18 (5 O)", "r²SCAN": 0.11, "LAK": 0.1, "HSE06": 0.14}, {"member": "cell 4, site 155, In 19 (5 O)", "r²SCAN": 0.34, "LAK": 0.41, "HSE06": 0.37}, {"member": "cell 5, site 88, In 19 (5 O)", "r²SCAN": 0.07, "LAK": 0.06, "HSE06": 0.11}, {"member": "cell 6, site 119, In 11 (5 O)", "r²SCAN": 0.66, "LAK": 0.68, "HSE06": 0.69}, {"member": "cell 6, site 121, In 21 (6 O)", "note": "Its form leaves a lasting rearrangement of the film.", "r²SCAN": 0.26, "LAK": 0.25, "HSE06": 0.25}, {"member": "cell 6, site 136, In 2 (6 O)", "r²SCAN": 0.03, "LAK": 0.03, "HSE06": 0.01}, {"member": "cell 6, site 148, In 16 (6 O)", "note": "Its form leaves a lasting rearrangement of the film.", "r²SCAN": 0.05, "LAK": 0.06, "HSE06": 0.04}]}, {"quantity": "the O 1s shift of a hydroxyl's O at charge −1 (with two electrons trapped on metals), with the hole, in eV", "methods_and_checks": ["Plane-wave PAW DFT in VASP 6.6.1, with the potentials In_d, Ga_d_GW, Zn, O and H, at 450 eV, in a periodic amorphous cell of about 72 metal atoms, made self-consistent at the one k-point (¼, ¼, ¼). Each run begins with a rough one in PBEsol, which in a charged cell gives a BRMIX warning, as it starts from neutral atoms. Every run is a single point at a structure that r²SCAN relaxed in our DFT code, in a cell that a learned potential had quenched. A defect's structure is a minimum from a search about one site. It needn't be the lowest there, nor its charge the stable one. The cell has one defect for about 100 O, and a uniform background cancels any charge. Its O are matched to the perfect film's by the least movement, which also names any vacant site, and a distance from the defect is from the nearest of that site and its H. r²SCAN and LAK are meta-GGAs, and HSE06 is a screened hybrid. A shift is a core electron's binding energy, as XPS sees it, less its element's mean in the perfect cell. An initial-state shift has no hole, and is that of the depth of r²SCAN's 1s level, for the metals too. A shift with the hole comes from the cost in total energy of taking an electron from one atom's O 1s, In 3d, Ga 2p or Zn 2p shell and out of the cell, while the valence electrons relax, without spin, and the atoms and the other core electrons are held. That cost less the 1s level's depth is set against its mean over eight O, or two atoms of that metal, drawn at random from the perfect cell, and the difference is added to the initial-state shift. A defect's cell is aligned with the perfect one on the levels of the half of the atoms that lie furthest from the defect. The atoms described are any hydroxyl's O, the nearest metal to any H on metal and, where electrons are trapped, the nearby metal or pair of metals whose spheres gain most s electrons in r²SCAN. Beside an H, those must also match the metals that hold the electrons in our DFT code. If that leaves no O or no metal, the most changed one is added, which is that within 4 Å whose 1s level the defect moves most, up or down. In, Ga and Zn count as bonded to O within 2.65, 2.35 and 2.5 Å, and to H within 2.45, 2.2 and 2.25, and H to O within 1.3. An initial-state shift can have the wrong sign beside a defect: in our first 450 or so defects, r²SCAN's hole added 0.4 to 1.0 eV at a hydroxyl, and took 0.3 to 1.0 eV from a metal with trapped electrons, 0.2 ± 0.1 from a hydride's metal and 0.1 ± 0.2 from an O beside a vacancy. Beside a charged defect that was alone, with no free carriers, the shifts would be roughly 0.2 eV higher for each positive charge and lower for each negative one, which can be 100% of them, and that isn't added. The few drawn atoms leave the zero of the shifts with a hole unsure by about 0.04 eV, or 8% of a shift of 0.5 eV. In five defects' cells, a cutoff of 600 eV or four k-points moved r²SCAN's shifts by at most 0.01 eV, or 2% of their mean size. Between gases, such shifts were within about 5% of those of PySCF with all electrons, though each metal had only two or three gases. No larger cell was tried, and no second code has repeated a film. Against hydroxyls' measured O 1s shifts in eight crystalline hydroxides and oxyhydroxides, r²SCAN's were 14% (0.16 eV) off on average, mostly too small, which passes our bar of 25%. LAK's and HSE06's were 12% off. In amorphous InGaZnO₄, ZnGa₂O₄ and ZnAl₂O₄, seven separations of O 1s from a metal's line, less the same in that metal's own oxide, were 92% (0.23 eV) off in r²SCAN, which misses that bar, though the sources themselves scatter by 0.1 to 0.3 eV. The shifts of metal–metal bonds in GaSe and InSe had the right sign and were 33% too small, but are too few for a test. No shift at a vacancy or a hydride was checked."], "members": [{"member": "cell 1, site 112, O 114 (In2Zn)", "note": "Its form leaves a lasting rearrangement of the film. Its form is of a sort that in HSE06 is almost never as stable as charge +1, except in Ga-rich films with no In.", "r²SCAN": 0.82, "LAK": 0.89, "HSE06": 0.82}, {"member": "cell 1, site 117, O 81 (Zn4)", "note": "Its form is shallow in r²SCAN, and may ionise in a larger cell. Its form leaves a lasting rearrangement of the film. Its form is of a sort that in HSE06 is almost never as stable as charge +1, except in Ga-rich films with no In.", "r²SCAN": -0.05, "LAK": -0.04, "HSE06": -0.12}, {"member": "cell 1, site 143, O 83 (In2Zn2)", "note": "Its form is shallow in r²SCAN, and may ionise in a larger cell. Its form lies over another that a wider search found at its site. Its form is of a sort that in HSE06 is almost never as stable as charge +1, except in Ga-rich films with no In.", "r²SCAN": 1.3, "LAK": 1.37, "HSE06": 1.27}, {"member": "cell 1, site 152, O 129 (InGaZn)", "note": "Its form is shallow in r²SCAN, and may ionise in a larger cell. Its form leaves a lasting rearrangement of the film. Its form lies over another that a wider search found at its site. Its form is of a sort that in HSE06 is almost never as stable as charge +1, except in Ga-rich films with no In.", "r²SCAN": 0.93, "LAK": 1.03, "HSE06": 0.91}, {"note": "Its form is shallow in r²SCAN, and may ionise in a larger cell. Its form leaves a lasting rearrangement of the film. Its form is of a sort that in HSE06 is almost never as stable as charge +1, except in Ga-rich films with no In.", "r²SCAN": 0.93, "LAK": 1.07, "HSE06": 0.93}, {"member": "cell 2, site 127, O 104 (InZn2)", "note": "Its form is shallow in r²SCAN, and may ionise in a larger cell. Its form leaves a lasting rearrangement of the film. Its form is of a sort that in HSE06 is almost never as stable as charge +1, except in Ga-rich films with no In.", "r²SCAN": 1.37, "LAK": 1.48, "HSE06": 1.36}, {"member": "cell 2, site 155, O 89 (In3)", "note": "Its form leaves a lasting rearrangement of the film. Its form lies over another that a wider search found at its site. Its form is of a sort that in HSE06 is almost never as stable as charge +1, except in Ga-rich films with no In.", "r²SCAN": 0.41, "LAK": 0.51, "HSE06": 0.41}, {"member": "cell 2, site 161, O 107 (InZn2)", "note": "Its form leaves a lasting rearrangement of the film. Its form is of a sort that in HSE06 is almost never as stable as charge +1, except in Ga-rich films with no In.", "r²SCAN": 0.83, "LAK": 0.97, "HSE06": 0.82}, {"member": "cell 3, site 121, O 81 (In3)", "note": "Its form leaves a lasting rearrangement of the film. Its form is of a sort that in HSE06 is almost never as stable as charge +1, except in Ga-rich films with no In.", "LAK": 1.58, "HSE06": 1.43}, {"member": "cell 3, site 135, O 156 (InZn2)", "note": "Its form is shallow in r²SCAN, and may ionise in a larger cell. Its form is of a sort that in HSE06 is almost never as stable as charge +1, except in Ga-rich films with no In.", "r²SCAN": 0.81, "LAK": 0.93, "HSE06": 0.76}, {"member": "cell 3, site 151, O 77 (In2Zn)", "note": "Its form is shallow in r²SCAN, and may ionise in a larger cell. Its form is of a sort that in HSE06 is almost never as stable as charge +1, except in Ga-rich films with no In.", "LAK": 1.55, "HSE06": 1.35}, {"member": "cell 3, site 74, O 153 (InZn2)", "note": "Its form is shallow in r²SCAN, and may ionise in a larger cell. Its form is of a sort that in HSE06 is almost never as stable as charge +1, except in Ga-rich films with no In.", "r²SCAN": 1.91, "LAK": 2.04, "HSE06": 1.88}, {"member": "cell 4, site 109, O 109 (GaZn2)", "note": "Its form is shallow in r²SCAN, and may ionise in a larger cell. Its form is of a sort that in HSE06 is almost never as stable as charge +1, except in Ga-rich films with no In.", "r²SCAN": 1.88, "LAK": 2.0, "HSE06": 1.9}, {"member": "cell 4, site 117, O 117 (Zn3)", "note": "Its form leaves a lasting rearrangement of the film. Its form lies over another that a wider search found at its site. Its form is of a sort that in HSE06 is almost never as stable as charge +1, except in Ga-rich films with no In.", "r²SCAN": 0.76, "LAK": 0.84, "HSE06": 0.73}, {"member": "cell 4, site 117, from a search of the whole cell, O 90 (Zn3)", "note": "Its form leaves a lasting rearrangement of the film. Its form is of a sort that in HSE06 is almost never as stable as charge +1, except in Ga-rich films with no In.", "r²SCAN": 1.17, "LAK": 1.27, "HSE06": 1.16}, {"member": "cell 4, site 155, O 98 (InGa)", "note": "Its form is shallow in r²SCAN, and may ionise in a larger cell. Its form is of a sort that in HSE06 is almost never as stable as charge +1, except in Ga-rich films with no In. Its form relaxes to another structure in HSE06.", "r²SCAN": 1.19, "LAK": 1.33, "HSE06": 1.18}, {"member": "cell 4, site 84, O 120 (InZn)", "note": "Its form is shallow in r²SCAN, and may ionise in a larger cell. Its form is of a sort that in HSE06 is almost never as stable as charge +1, except in Ga-rich films with no In.", "r²SCAN": 0.63, "LAK": 0.73, "HSE06": 0.58}, {"member": "cell 5, site 106, O 106 (In2Zn)", "note": "Its form is of a sort that in HSE06 is almost never as stable as charge +1, except in Ga-rich films with no In.", "r²SCAN": 0.99, "LAK": 1.13, "HSE06": 1.01}, {"member": "cell 5, site 154, O 89 (InZn2)", "note": "Its form is shallow in r²SCAN, and may ionise in a larger cell. Its form leaves a lasting rearrangement of the film. Its form is of a sort that in HSE06 is almost never as stable as charge +1, except in Ga-rich films with no In.", "r²SCAN": 1.65, "LAK": 1.78, "HSE06": 1.68}, {"member": "cell 5, site 73, O 90 (GaZn)", "note": "Its form leaves a lasting rearrangement of the film. Its form is of a sort that in HSE06 is almost never as stable as charge +1, except in Ga-rich films with no In.", "r²SCAN": 0.96, "LAK": 1.08, "HSE06": 0.95}, {"member": "cell 5, site 88, O 77 (Zn3)", "note": "Its form is shallow in r²SCAN, and may ionise in a larger cell. Its form leaves a lasting rearrangement of the film. Its form is of a sort that in HSE06 is almost never as stable as charge +1, except in Ga-rich films with no In.", "r²SCAN": 0.61, "LAK": 0.71, "HSE06": 0.58}, {"member": "cell 6, site 119, O 161 (InZn2)", "note": "Its form is of a sort that in HSE06 is almost never as stable as charge +1, except in Ga-rich films with no In.", "r²SCAN": 0.65, "LAK": 0.75, "HSE06": 0.63}, {"member": "cell 6, site 121, O 77 (Ga2)", "note": "Its form leaves a lasting rearrangement of the film. Its form is of a sort that in HSE06 is almost never as stable as charge +1, except in Ga-rich films with no In.", "r²SCAN": 0.71, "LAK": 0.81, "HSE06": 0.7}, {"member": "cell 6, site 136, O 90 (Zn2)", "note": "Its form is shallow in r²SCAN, and may ionise in a larger cell. Its form is of a sort that in HSE06 is almost never as stable as charge +1, except in Ga-rich films with no In.", "r²SCAN": 0.63, "LAK": 0.73, "HSE06": 0.56}, {"member": "cell 6, site 148, O 84 (In2Zn)", "note": "Its form is shallow in r²SCAN, and may ionise in a larger cell. Its form leaves a lasting rearrangement of the film. Its form is of a sort that in HSE06 is almost never as stable as charge +1, except in Ga-rich films with no In.", "r²SCAN": 0.66, "LAK": 0.74, "HSE06": 0.6}, {"note": "Its form leaves a lasting rearrangement of the film. Its form lies over another that a wider search found at its site. Its form is of a sort that in HSE06 is almost never as stable as charge +1, except in Ga-rich films with no In. Its form relaxes to another structure in HSE06.", "r²SCAN": 1.06, "LAK": 1.15, "HSE06": 1.06}, {"member": "cell 7, site 161, O 113 (InZn)", "note": "Its form leaves a lasting rearrangement of the film. Its form lies over another that a wider search found at its site. Its form is of a sort that in HSE06 is almost never as stable as charge +1, except in Ga-rich films with no In.", "r²SCAN": 0.66, "LAK": 0.8, "HSE06": 0.64}, {"member": "cell 7, site 72, O 113 (In2Zn)", "note": "Its form is shallow in r²SCAN, and may ionise in a larger cell. Its form is of a sort that in HSE06 is almost never as stable as charge +1, except in Ga-rich films with no In.", "r²SCAN": 0.35, "LAK": 0.41, "HSE06": 0.3}, {"member": "cell 7, site 80, O 147 (InGaZn)", "note": "Its form leaves a lasting rearrangement of the film. Its form is of a sort that in HSE06 is almost never as stable as charge +1, except in Ga-rich films with no In.", "r²SCAN": 0.82, "LAK": 0.9, "HSE06": 0.81}]}, {"quantity": "the O 1s shift of a hydroxyl's O at charge +1, with the hole, in eV", "methods_and_checks": ["Plane-wave PAW DFT in VASP 6.6.1, with the potentials In_d, Ga_d_GW, Zn, O and H, at 450 eV, in a periodic amorphous cell of about 72 metal atoms, made self-consistent at the one k-point (¼, ¼, ¼). Each run begins with a rough one in PBEsol, which in a charged cell gives a BRMIX warning, as it starts from neutral atoms. Every run is a single point at a structure that r²SCAN relaxed in our DFT code, in a cell that a learned potential had quenched. A defect's structure is a minimum from a search about one site. It needn't be the lowest there, nor its charge the stable one. The cell has one defect for about 100 O, and a uniform background cancels any charge. Its O are matched to the perfect film's by the least movement, which also names any vacant site, and a distance from the defect is from the nearest of that site and its H. r²SCAN and LAK are meta-GGAs, and HSE06 is a screened hybrid. A shift is a core electron's binding energy, as XPS sees it, less its element's mean in the perfect cell. An initial-state shift has no hole, and is that of the depth of r²SCAN's 1s level, for the metals too. A shift with the hole comes from the cost in total energy of taking an electron from one atom's O 1s, In 3d, Ga 2p or Zn 2p shell and out of the cell, while the valence electrons relax, without spin, and the atoms and the other core electrons are held. That cost less the 1s level's depth is set against its mean over eight O, or two atoms of that metal, drawn at random from the perfect cell, and the difference is added to the initial-state shift. A defect's cell is aligned with the perfect one on the levels of the half of the atoms that lie furthest from the defect. The atoms described are any hydroxyl's O, the nearest metal to any H on metal and, where electrons are trapped, the nearby metal or pair of metals whose spheres gain most s electrons in r²SCAN. Beside an H, those must also match the metals that hold the electrons in our DFT code. If that leaves no O or no metal, the most changed one is added, which is that within 4 Å whose 1s level the defect moves most, up or down. In, Ga and Zn count as bonded to O within 2.65, 2.35 and 2.5 Å, and to H within 2.45, 2.2 and 2.25, and H to O within 1.3. An initial-state shift can have the wrong sign beside a defect: in our first 450 or so defects, r²SCAN's hole added 0.4 to 1.0 eV at a hydroxyl, and took 0.3 to 1.0 eV from a metal with trapped electrons, 0.2 ± 0.1 from a hydride's metal and 0.1 ± 0.2 from an O beside a vacancy. Beside a charged defect that was alone, with no free carriers, the shifts would be roughly 0.2 eV higher for each positive charge and lower for each negative one, which can be 100% of them, and that isn't added. The few drawn atoms leave the zero of the shifts with a hole unsure by about 0.04 eV, or 8% of a shift of 0.5 eV. In five defects' cells, a cutoff of 600 eV or four k-points moved r²SCAN's shifts by at most 0.01 eV, or 2% of their mean size. Between gases, such shifts were within about 5% of those of PySCF with all electrons, though each metal had only two or three gases. No larger cell was tried, and no second code has repeated a film. Against hydroxyls' measured O 1s shifts in eight crystalline hydroxides and oxyhydroxides, r²SCAN's were 14% (0.16 eV) off on average, mostly too small, which passes our bar of 25%. LAK's and HSE06's were 12% off. In amorphous InGaZnO₄, ZnGa₂O₄ and ZnAl₂O₄, seven separations of O 1s from a metal's line, less the same in that metal's own oxide, were 92% (0.23 eV) off in r²SCAN, which misses that bar, though the sources themselves scatter by 0.1 to 0.3 eV. The shifts of metal–metal bonds in GaSe and InSe had the right sign and were 33% too small, but are too few for a test. No shift at a vacancy or a hydride was checked."], "members": [{"member": "cell 1, site 112, O 158 (InGa)", "LAK": 1.59, "HSE06": 1.45}, {"member": "cell 1, site 117, O 119 (In2Zn)", "r²SCAN": 1.03, "LAK": 1.15, "HSE06": 1.02}, {"member": "cell 1, site 143, O 99 (Zn3)", "r²SCAN": 0.92, "LAK": 1.01, "HSE06": 0.92}, {"member": "cell 1, site 152, O 129 (InGaZn)", "note": "Its form lies over another that a wider search found at its site.", "r²SCAN": 1.66, "LAK": 1.8, "HSE06": 1.7}, {"r²SCAN": 1.53, "LAK": 1.64, "HSE06": 1.53}, {"member": "cell 2, site 127, O 72 (In2Zn)", "r²SCAN": 0.87, "LAK": 0.99, "HSE06": 0.89}, {"member": "cell 2, site 155, O 133 (Zn3)", "r²SCAN": 2.23, "LAK": 2.39, "HSE06": 2.27}, {"member": "cell 2, site 161, O 131 (In2Zn)", "note": "Its form leaves a lasting rearrangement of the film.", "r²SCAN": 1.15, "LAK": 1.29, "HSE06": 1.19}, {"member": "cell 3, site 121, O 81 (In3)", "r²SCAN": 1.9, "LAK": 2.08, "HSE06": 1.97}, {"member": "cell 3, site 135, O 109 (In2Zn)", "note": "Its form lies over another that a wider search found at its site.", "r²SCAN": 1.43, "LAK": 1.6, "HSE06": 1.44}, {"r²SCAN": 1.19, "LAK": 1.34, "HSE06": 1.19}, {"member": "cell 3, site 74, O 91 (InGaZn)", "r²SCAN": 1.58, "LAK": 1.74, "HSE06": 1.59}, {"member": "cell 4, site 109, O 127 (InZn2)", "note": "Its form leaves a lasting rearrangement of the film.", "r²SCAN": 1.34, "LAK": 1.49, "HSE06": 1.34}, {"member": "cell 4, site 117, O 118 (Zn3)", "note": "Its form leaves a lasting rearrangement of the film.", "r²SCAN": 2.05, "LAK": 2.15, "HSE06": 2.1}, {"member": "cell 4, site 155, O 155 (In2Zn)", "r²SCAN": 1.28, "LAK": 1.46, "HSE06": 1.31}, {"member": "cell 4, site 84, O 120 (InZn2)", "note": "Its form leaves a lasting rearrangement of the film.", "r²SCAN": 0.75, "LAK": 0.86, "HSE06": 0.74}, {"member": "cell 5, site 106, O 147 (InGaZn)", "note": "Its form lies over another that a wider search found at its site.", "r²SCAN": 1.83, "LAK": 1.97, "HSE06": 1.87}, {"member": "cell 5, site 106, from a later search, O 147 (InZn)", "note": "Its form leaves a lasting rearrangement of the film.", "r²SCAN": 0.53, "LAK": 0.66, "HSE06": 0.51}, {"member": "cell 5, site 154, O 141 (InGaZn)", "note": "Its form leaves a lasting rearrangement of the film.", "r²SCAN": 1.52, "LAK": 1.65, "HSE06": 1.55}, {"member": "cell 5, site 73, O 117 (In2Zn)", "note": "Its form leaves a lasting rearrangement of the film.", "r²SCAN": 1.25, "HSE06": 1.28}, {"member": "cell 5, site 88, O 127 (In2Zn)", "r²SCAN": 1.48, "LAK": 1.63, "HSE06": 1.53}, {"member": "cell 6, site 119, O 141 (InZn2)", "r²SCAN": 1.05, "LAK": 1.15, "HSE06": 1.06}, {"note": "Its form leaves a lasting rearrangement of the film.", "r²SCAN": 1.49, "LAK": 1.65, "HSE06": 1.49}, {"member": "cell 6, site 136, O 74 (In3)", "r²SCAN": 1.61, "LAK": 1.78, "HSE06": 1.64}, {"member": "cell 6, site 148, O 84 (In3)", "note": "Its form leaves a lasting rearrangement of the film.", "r²SCAN": 1.24, "LAK": 1.38, "HSE06": 1.27}, {"note": "Its form leaves a lasting rearrangement of the film."}, {"member": "cell 7, site 161, O 94 (InZn2)", "note": "Its form leaves a lasting rearrangement of the film.", "r²SCAN": 1.64, "LAK": 1.79, "HSE06": 1.69}, {"member": "cell 7, site 72, O 154 (InGaZn)", "r²SCAN": 1.71, "LAK": 1.84, "HSE06": 1.75}, {"member": "cell 7, site 80, O 143 (Zn3)", "r²SCAN": 1.44, "LAK": 1.58, "HSE06": 1.47}]}, {"quantity": "the O 1s shift of the most changed O within 4 Å at charge −1, with the hole, in eV", "methods_and_checks": ["Plane-wave PAW DFT in VASP 6.6.1, with the potentials In_d, Ga_d_GW, Zn, O and H, at 450 eV, in a periodic amorphous cell of about 72 metal atoms, made self-consistent at the one k-point (¼, ¼, ¼). Each run begins with a rough one in PBEsol, which in a charged cell gives a BRMIX warning, as it starts from neutral atoms. Every run is a single point at a structure that r²SCAN relaxed in our DFT code, in a cell that a learned potential had quenched. A defect's structure is a minimum from a search about one site. It needn't be the lowest there, nor its charge the stable one. The cell has one defect for about 100 O, and a uniform background cancels any charge. Its O are matched to the perfect film's by the least movement, which also names any vacant site, and a distance from the defect is from the nearest of that site and its H. r²SCAN and LAK are meta-GGAs, and HSE06 is a screened hybrid. A shift is a core electron's binding energy, as XPS sees it, less its element's mean in the perfect cell. An initial-state shift has no hole, and is that of the depth of r²SCAN's 1s level, for the metals too. A shift with the hole comes from the cost in total energy of taking an electron from one atom's O 1s, In 3d, Ga 2p or Zn 2p shell and out of the cell, while the valence electrons relax, without spin, and the atoms and the other core electrons are held. That cost less the 1s level's depth is set against its mean over eight O, or two atoms of that metal, drawn at random from the perfect cell, and the difference is added to the initial-state shift. A defect's cell is aligned with the perfect one on the levels of the half of the atoms that lie furthest from the defect. The atoms described are any hydroxyl's O, the nearest metal to any H on metal and, where electrons are trapped, the nearby metal or pair of metals whose spheres gain most s electrons in r²SCAN. Beside an H, those must also match the metals that hold the electrons in our DFT code. If that leaves no O or no metal, the most changed one is added, which is that within 4 Å whose 1s level the defect moves most, up or down. In, Ga and Zn count as bonded to O within 2.65, 2.35 and 2.5 Å, and to H within 2.45, 2.2 and 2.25, and H to O within 1.3. An initial-state shift can have the wrong sign beside a defect: in our first 450 or so defects, r²SCAN's hole added 0.4 to 1.0 eV at a hydroxyl, and took 0.3 to 1.0 eV from a metal with trapped electrons, 0.2 ± 0.1 from a hydride's metal and 0.1 ± 0.2 from an O beside a vacancy. Beside a charged defect that was alone, with no free carriers, the shifts would be roughly 0.2 eV higher for each positive charge and lower for each negative one, which can be 100% of them, and that isn't added. The few drawn atoms leave the zero of the shifts with a hole unsure by about 0.04 eV, or 8% of a shift of 0.5 eV. In five defects' cells, a cutoff of 600 eV or four k-points moved r²SCAN's shifts by at most 0.01 eV, or 2% of their mean size. Between gases, such shifts were within about 5% of those of PySCF with all electrons, though each metal had only two or three gases. No larger cell was tried, and no second code has repeated a film. Against hydroxyls' measured O 1s shifts in eight crystalline hydroxides and oxyhydroxides, r²SCAN's were 14% (0.16 eV) off on average, mostly too small, which passes our bar of 25%. LAK's and HSE06's were 12% off. In amorphous InGaZnO₄, ZnGa₂O₄ and ZnAl₂O₄, seven separations of O 1s from a metal's line, less the same in that metal's own oxide, were 92% (0.23 eV) off in r²SCAN, which misses that bar, though the sources themselves scatter by 0.1 to 0.3 eV. The shifts of metal–metal bonds in GaSe and InSe had the right sign and were 33% too small, but are too few for a test. No shift at a vacancy or a hydride was checked."], "members": [{"member": "cell 1, site 112, O 98 (In3Ga)", "note": "Its form leaves a lasting rearrangement of the film. Its form is of a sort that usually isn't the lowest at this charge.", "r²SCAN": 0.34, "LAK": 0.37, "HSE06": 0.37}, {"member": "cell 1, site 117, O 79 (InZn2)", "note": "Its form is of a sort that usually isn't the lowest at this charge.", "r²SCAN": -0.55, "LAK": -0.59, "HSE06": -0.56}, {"member": "cell 1, site 143, O 136 (In2GaZn)", "note": "Its form is of a sort that usually isn't the lowest at this charge.", "r²SCAN": -0.11, "LAK": -0.14, "HSE06": -0.08}, {"member": "cell 1, site 152, O 83 (InZn2)", "note": "Its form is of a sort that usually isn't the lowest at this charge.", "r²SCAN": -0.36, "LAK": -0.34, "HSE06": -0.38}, {"note": "Its form is of a sort that usually isn't the lowest at this charge.", "r²SCAN": -0.2, "LAK": -0.25, "HSE06": -0.24}, {"member": "cell 2, site 127, O 135 (In2Ga)", "note": "Its form is of a sort that usually isn't the lowest at this charge.", "r²SCAN": -0.36, "LAK": -0.33, "HSE06": -0.34}, {"note": "Its form is of a sort that usually isn't the lowest at this charge. Its form relaxes to another structure in HSE06.", "r²SCAN": -0.05, "LAK": -0.05, "HSE06": -0.04}, {"member": "cell 2, site 161, O 117 (In3Ga)", "note": "Its form lies over another that a wider search found at its site. Its form is of a sort that usually isn't the lowest at this charge.", "r²SCAN": -0.23, "LAK": -0.22, "HSE06": -0.21}, {"member": "cell 2, site 161, from a later search, O 157 (In3)", "note": "Its form leaves a lasting rearrangement of the film. Its form is of a sort that usually isn't the lowest at this charge.", "r²SCAN": -0.79, "LAK": -0.79, "HSE06": -0.78}, {"member": "cell 3, site 121, O 120 (In2Zn2)", "note": "Its form leaves a lasting rearrangement of the film. Its form is of a sort that usually isn't the lowest at this charge.", "r²SCAN": 0.17, "LAK": 0.2, "HSE06": 0.19}, {"member": "cell 3, site 135, O 137 (In2Zn)", "note": "Its form leaves a lasting rearrangement of the film. Its form is of a sort that usually isn't the lowest at this charge.", "r²SCAN": -0.48, "LAK": -0.47, "HSE06": -0.49}, {"member": "cell 3, site 151, O 120 (In2Zn2)", "note": "Its form is of a sort that usually isn't the lowest at this charge.", "r²SCAN": -0.56, "LAK": -0.56, "HSE06": -0.57}, {"member": "cell 3, site 74, O 116 (In3)", "note": "Its form leaves a lasting rearrangement of the film. Its form is of a sort that usually isn't the lowest at this charge.", "r²SCAN": -0.89, "LAK": -0.9, "HSE06": -0.9}, {"member": "cell 4, site 109, O 134 (InGaZn)", "note": "Its form leaves a lasting rearrangement of the film. Its form is of a sort that usually isn't the lowest at this charge.", "r²SCAN": -0.45, "LAK": -0.47, "HSE06": -0.48}, {"member": "cell 4, site 117, O 106 (InZn3)", "note": "Its form leaves a lasting rearrangement of the film. Its form is of a sort that usually isn't the lowest at this charge.", "r²SCAN": -0.1, "LAK": -0.11, "HSE06": -0.13}, {"member": "cell 4, site 84, O 112 (Ga2Zn)", "note": "Its form is of a sort that usually isn't the lowest at this charge.", "r²SCAN": 0.22, "LAK": 0.22, "HSE06": 0.22}, {"member": "cell 5, site 106, O 116 (InGaZn)", "note": "Its form leaves a lasting rearrangement of the film. Its form is of a sort that usually isn't the lowest at this charge.", "r²SCAN": -0.82, "LAK": -0.8, "HSE06": -0.84}, {"member": "cell 5, site 154, O 81 (InZn3)", "note": "Its form leaves a lasting rearrangement of the film. Its form is of a sort that usually isn't the lowest at this charge.", "r²SCAN": 0.37, "LAK": 0.38, "HSE06": 0.38}, {"member": "cell 5, site 73, O 90 (In2Ga)", "note": "Its form leaves a lasting rearrangement of the film. Its form is of a sort that usually isn't the lowest at this charge.", "r²SCAN": -0.65, "LAK": -0.63, "HSE06": -0.65}, {"member": "cell 5, site 88, O 92 (InGaZn2)", "note": "Its form leaves a lasting rearrangement of the film. Its form is of a sort that usually isn't the lowest at this charge.", "LAK": 0.46, "HSE06": 0.46}, {"member": "cell 6, site 119, O 129 (GaZn3)", "note": "Its form leaves a lasting rearrangement of the film. Its form is of a sort that usually isn't the lowest at this charge.", "r²SCAN": -0.07, "LAK": -0.09, "HSE06": -0.11}, {"member": "cell 6, site 121, O 89 (In2Ga)", "note": "Its form is of a sort that usually isn't the lowest at this charge.", "r²SCAN": -0.95, "LAK": -0.97, "HSE06": -0.96}, {"member": "cell 6, site 136, O 101 (InGaZn)", "note": "Its form is of a sort that usually isn't the lowest at this charge.", "r²SCAN": -0.27, "LAK": -0.25, "HSE06": -0.29}, {"member": "cell 6, site 148, O 161 (InZn3)", "note": "Its form is of a sort that usually isn't the lowest at this charge.", "r²SCAN": 0.05, "LAK": 0.04, "HSE06": 0.03}, {"note": "Its form is of a sort that usually isn't the lowest at this charge.", "r²SCAN": -0.7, "LAK": -0.72, "HSE06": -0.71}, {"member": "cell 7, site 161, O 75 (GaZn3)", "note": "Its form is of a sort that usually isn't the lowest at this charge.", "r²SCAN": -0.27, "LAK": -0.29, "HSE06": -0.28}, {"member": "cell 7, site 72, O 91 (InGaZn2)", "note": "Its form is of a sort that usually isn't the lowest at this charge.", "r²SCAN": -0.78, "LAK": -0.82, "HSE06": -0.82}, {"member": "cell 7, site 80, O 147 (In2Zn)", "note": "Its form leaves a lasting rearrangement of the film. Its form is of a sort that usually isn't the lowest at this charge.", "r²SCAN": -0.71, "LAK": -0.72, "HSE06": -0.71}]}, {"quantity": "the Zn 2p shift of a metal with a share of the trapped electrons at charge −1 (with two electrons trapped on metals), with the hole, in eV", "methods_and_checks": ["Plane-wave PAW DFT in VASP 6.6.1, with the potentials In_d, Ga_d_GW, Zn, O and H, at 450 eV, in a periodic amorphous cell of about 72 metal atoms, made self-consistent at the one k-point (¼, ¼, ¼). Each run begins with a rough one in PBEsol, which in a charged cell gives a BRMIX warning, as it starts from neutral atoms. Every run is a single point at a structure that r²SCAN relaxed in our DFT code, in a cell that a learned potential had quenched. A defect's structure is a minimum from a search about one site. It needn't be the lowest there, nor its charge the stable one. The cell has one defect for about 100 O, and a uniform background cancels any charge. Its O are matched to the perfect film's by the least movement, which also names any vacant site, and a distance from the defect is from the nearest of that site and its H. r²SCAN and LAK are meta-GGAs, and HSE06 is a screened hybrid. A shift is a core electron's binding energy, as XPS sees it, less its element's mean in the perfect cell. An initial-state shift has no hole, and is that of the depth of r²SCAN's 1s level, for the metals too. A shift with the hole comes from the cost in total energy of taking an electron from one atom's O 1s, In 3d, Ga 2p or Zn 2p shell and out of the cell, while the valence electrons relax, without spin, and the atoms and the other core electrons are held. That cost less the 1s level's depth is set against its mean over eight O, or two atoms of that metal, drawn at random from the perfect cell, and the difference is added to the initial-state shift. A defect's cell is aligned with the perfect one on the levels of the half of the atoms that lie furthest from the defect. The atoms described are any hydroxyl's O, the nearest metal to any H on metal and, where electrons are trapped, the nearby metal or pair of metals whose spheres gain most s electrons in r²SCAN. Beside an H, those must also match the metals that hold the electrons in our DFT code. If that leaves no O or no metal, the most changed one is added, which is that within 4 Å whose 1s level the defect moves most, up or down. In, Ga and Zn count as bonded to O within 2.65, 2.35 and 2.5 Å, and to H within 2.45, 2.2 and 2.25, and H to O within 1.3. An initial-state shift can have the wrong sign beside a defect: in our first 450 or so defects, r²SCAN's hole added 0.4 to 1.0 eV at a hydroxyl, and took 0.3 to 1.0 eV from a metal with trapped electrons, 0.2 ± 0.1 from a hydride's metal and 0.1 ± 0.2 from an O beside a vacancy. Beside a charged defect that was alone, with no free carriers, the shifts would be roughly 0.2 eV higher for each positive charge and lower for each negative one, which can be 100% of them, and that isn't added. The few drawn atoms leave the zero of the shifts with a hole unsure by about 0.04 eV, or 8% of a shift of 0.5 eV. In five defects' cells, a cutoff of 600 eV or four k-points moved r²SCAN's shifts by at most 0.01 eV, or 2% of their mean size. Between gases, such shifts were within about 5% of those of PySCF with all electrons, though each metal had only two or three gases. No larger cell was tried, and no second code has repeated a film. Against hydroxyls' measured O 1s shifts in eight crystalline hydroxides and oxyhydroxides, r²SCAN's were 14% (0.16 eV) off on average, mostly too small, which passes our bar of 25%. LAK's and HSE06's were 12% off. In amorphous InGaZnO₄, ZnGa₂O₄ and ZnAl₂O₄, seven separations of O 1s from a metal's line, less the same in that metal's own oxide, were 92% (0.23 eV) off in r²SCAN, which misses that bar, though the sources themselves scatter by 0.1 to 0.3 eV. The shifts of metal–metal bonds in GaSe and InSe had the right sign and were 33% too small, but are too few for a test. No shift at a vacancy or a hydride was checked."], "members": [{"member": "cell 1, site 117, Zn 43 (3 O)", "note": "Its form is shallow in r²SCAN, and may ionise in a larger cell. Its form leaves a lasting rearrangement of the film. Its form is of a sort that in HSE06 is almost never as stable as charge +1, except in Ga-rich films with no In.", "r²SCAN": -0.4, "LAK": -0.46, "HSE06": -0.5}, {"member": "cell 1, site 117, Zn 59 (3 O)", "note": "Its form is shallow in r²SCAN, and may ionise in a larger cell. Its form leaves a lasting rearrangement of the film. Its form is of a sort that in HSE06 is almost never as stable as charge +1, except in Ga-rich films with no In.", "r²SCAN": -0.15, "LAK": -0.23, "HSE06": -0.26}, {"member": "cell 1, site 143, Zn 37 (2 O)", "note": "Its form is shallow in r²SCAN, and may ionise in a larger cell. Its form lies over another that a wider search found at its site. Its form is of a sort that in HSE06 is almost never as stable as charge +1, except in Ga-rich films with no In.", "r²SCAN": -0.13, "LAK": -0.21, "HSE06": -0.27}, {"member": "cell 3, site 135, Zn 68 (3 O)", "note": "Its form is shallow in r²SCAN, and may ionise in a larger cell. Its form is of a sort that in HSE06 is almost never as stable as charge +1, except in Ga-rich films with no In.", "r²SCAN": -0.33, "LAK": -0.43, "HSE06": -0.45}, {"member": "cell 3, site 151, Zn 68 (3 O)", "note": "Its form is shallow in r²SCAN, and may ionise in a larger cell. Its form is of a sort that in HSE06 is almost never as stable as charge +1, except in Ga-rich films with no In.", "r²SCAN": -0.36, "LAK": -0.47, "HSE06": -0.48}, {"member": "cell 3, site 74, Zn 68 (3 O)", "note": "Its form is shallow in r²SCAN, and may ionise in a larger cell. Its form is of a sort that in HSE06 is almost never as stable as charge +1, except in Ga-rich films with no In.", "r²SCAN": -0.33, "LAK": -0.45, "HSE06": -0.44}, {"member": "cell 4, site 109, Zn 36 (3 O)", "note": "Its form is shallow in r²SCAN, and may ionise in a larger cell. Its form is of a sort that in HSE06 is almost never as stable as charge +1, except in Ga-rich films with no In.", "r²SCAN": -0.24, "LAK": -0.35, "HSE06": -0.36}, {"member": "cell 4, site 117, from a search of the whole cell, Zn 71 (3 O)", "note": "Its form leaves a lasting rearrangement of the film. Its form is of a sort that in HSE06 is almost never as stable as charge +1, except in Ga-rich films with no In.", "r²SCAN": -0.04, "LAK": -0.12, "HSE06": -0.07}, {"member": "cell 5, site 88, Zn 52 (3 O)", "note": "Its form is shallow in r²SCAN, and may ionise in a larger cell. Its form leaves a lasting rearrangement of the film. Its form is of a sort that in HSE06 is almost never as stable as charge +1, except in Ga-rich films with no In.", "r²SCAN": 0.33, "LAK": 0.27, "HSE06": 0.27}, {"member": "cell 5, site 88, Zn 59 (3 O)", "note": "Its form is shallow in r²SCAN, and may ionise in a larger cell. Its form leaves a lasting rearrangement of the film. Its form is of a sort that in HSE06 is almost never as stable as charge +1, except in Ga-rich films with no In.", "r²SCAN": -0.08, "LAK": -0.17, "HSE06": -0.16}, {"member": "cell 6, site 119, Zn 53 (3 O)", "note": "Its form is of a sort that in HSE06 is almost never as stable as charge +1, except in Ga-rich films with no In.", "r²SCAN": -0.02, "LAK": -0.12, "HSE06": -0.05}, {"member": "cell 7, site 161, Zn 47 (3 O)", "note": "Its form leaves a lasting rearrangement of the film. Its form lies over another that a wider search found at its site. Its form is of a sort that in HSE06 is almost never as stable as charge +1, except in Ga-rich films with no In.", "r²SCAN": 0.3, "LAK": 0.25, "HSE06": 0.31}], "agreement": {"margin": 0.05, "all methods": {"on_each_member's_sign": {"agree": 10, "disagree": 0, "too_close_to_tell": 2}, "on_each_pair's_order": {"agree": 54, "disagree": 0, "too_close_to_tell": 12}}, "LAK against r²SCAN": {"on_each_member's_sign": {"agree": 10, "disagree": 0, "too_close_to_tell": 2}, "on_each_pair's_order": {"agree": 54, "disagree": 0, "too_close_to_tell": 12}, "mean_difference": -0.0867, "mean_absolute_difference_as_percent_of_the_mean_size": 38.4, "mean_absolute_difference_in_changes_between_members_as_percent_of_their_mean_size": 9.6}, "HSE06 against r²SCAN": {"on_each_member's_sign": {"agree": 10, "disagree": 0, "too_close_to_tell": 2}, "on_each_pair's_order": {"agree": 56, "disagree": 0, "too_close_to_tell": 10}, "mean_difference": -0.0842, "mean_absolute_difference_as_percent_of_the_mean_size": 38.0, "mean_absolute_difference_in_changes_between_members_as_percent_of_their_mean_size": 19.3}}}, {"quantity": "the Zn 2p shift of the nearest metal to an H on metal at charge −1, with the hole, in eV", "methods_and_checks": ["Plane-wave PAW DFT in VASP 6.6.1, with the potentials In_d, Ga_d_GW, Zn, O and H, at 450 eV, in a periodic amorphous cell of about 72 metal atoms, made self-consistent at the one k-point (¼, ¼, ¼). Each run begins with a rough one in PBEsol, which in a charged cell gives a BRMIX warning, as it starts from neutral atoms. Every run is a single point at a structure that r²SCAN relaxed in our DFT code, in a cell that a learned potential had quenched. A defect's structure is a minimum from a search about one site. It needn't be the lowest there, nor its charge the stable one. The cell has one defect for about 100 O, and a uniform background cancels any charge. Its O are matched to the perfect film's by the least movement, which also names any vacant site, and a distance from the defect is from the nearest of that site and its H. r²SCAN and LAK are meta-GGAs, and HSE06 is a screened hybrid. A shift is a core electron's binding energy, as XPS sees it, less its element's mean in the perfect cell. An initial-state shift has no hole, and is that of the depth of r²SCAN's 1s level, for the metals too. A shift with the hole comes from the cost in total energy of taking an electron from one atom's O 1s, In 3d, Ga 2p or Zn 2p shell and out of the cell, while the valence electrons relax, without spin, and the atoms and the other core electrons are held. That cost less the 1s level's depth is set against its mean over eight O, or two atoms of that metal, drawn at random from the perfect cell, and the difference is added to the initial-state shift. A defect's cell is aligned with the perfect one on the levels of the half of the atoms that lie furthest from the defect. The atoms described are any hydroxyl's O, the nearest metal to any H on metal and, where electrons are trapped, the nearby metal or pair of metals whose spheres gain most s electrons in r²SCAN. Beside an H, those must also match the metals that hold the electrons in our DFT code. If that leaves no O or no metal, the most changed one is added, which is that within 4 Å whose 1s level the defect moves most, up or down. In, Ga and Zn count as bonded to O within 2.65, 2.35 and 2.5 Å, and to H within 2.45, 2.2 and 2.25, and H to O within 1.3. An initial-state shift can have the wrong sign beside a defect: in our first 450 or so defects, r²SCAN's hole added 0.4 to 1.0 eV at a hydroxyl, and took 0.3 to 1.0 eV from a metal with trapped electrons, 0.2 ± 0.1 from a hydride's metal and 0.1 ± 0.2 from an O beside a vacancy. Beside a charged defect that was alone, with no free carriers, the shifts would be roughly 0.2 eV higher for each positive charge and lower for each negative one, which can be 100% of them, and that isn't added. The few drawn atoms leave the zero of the shifts with a hole unsure by about 0.04 eV, or 8% of a shift of 0.5 eV. In five defects' cells, a cutoff of 600 eV or four k-points moved r²SCAN's shifts by at most 0.01 eV, or 2% of their mean size. Between gases, such shifts were within about 5% of those of PySCF with all electrons, though each metal had only two or three gases. No larger cell was tried, and no second code has repeated a film. Against hydroxyls' measured O 1s shifts in eight crystalline hydroxides and oxyhydroxides, r²SCAN's were 14% (0.16 eV) off on average, mostly too small, which passes our bar of 25%. LAK's and HSE06's were 12% off. In amorphous InGaZnO₄, ZnGa₂O₄ and ZnAl₂O₄, seven separations of O 1s from a metal's line, less the same in that metal's own oxide, were 92% (0.23 eV) off in r²SCAN, which misses that bar, though the sources themselves scatter by 0.1 to 0.3 eV. The shifts of metal–metal bonds in GaSe and InSe had the right sign and were 33% too small, but are too few for a test. No shift at a vacancy or a hydride was checked."], "members": [{"member": "cell 1, site 117, Zn 46 (3 O and 1 H)", "note": "Its form is of a sort that usually isn't the lowest at this charge.", "r²SCAN": -0.07, "LAK": -0.1, "HSE06": -0.12}, {"member": "cell 1, site 143, Zn 37 (3 O and 1 H)", "note": "Its form is of a sort that usually isn't the lowest at this charge.", "r²SCAN": 0.41, "LAK": 0.4}, {"member": "cell 2, site 127, Zn 40 (3 O and 1 H)", "note": "Its form is of a sort that usually isn't the lowest at this charge.", "r²SCAN": -0.34}, {"member": "cell 2, site 155, Zn 60 (3 O and 1 H)", "note": "Its form is of a sort that usually isn't the lowest at this charge. Its form relaxes to another structure in HSE06.", "r²SCAN": 0.64, "LAK": 0.66, "HSE06": 0.64}, {"member": "cell 2, site 161, from a later search, Zn 56 (3 O and 1 H)", "note": "Its form leaves a lasting rearrangement of the film. Its form is of a sort that usually isn't the lowest at this charge.", "r²SCAN": 0.65, "LAK": 0.64, "HSE06": 0.66}, {"member": "cell 3, site 135, Zn 54 (4 O and 1 H)", "note": "Its form leaves a lasting rearrangement of the film. Its form is of a sort that usually isn't the lowest at this charge.", "r²SCAN": -0.52, "LAK": -0.58, "HSE06": -0.57}, {"member": "cell 3, site 151, Zn 68 (3 O and 1 H)", "note": "Its form is of a sort that usually isn't the lowest at this charge.", "r²SCAN": 0.16, "LAK": 0.09, "HSE06": 0.15}, {"member": "cell 4, site 109, Zn 50 (3 O and 1 H)", "note": "Its form leaves a lasting rearrangement of the film. Its form is of a sort that usually isn't the lowest at this charge.", "r²SCAN": 0.01, "LAK": -0.04, "HSE06": 0.0}, {"member": "cell 4, site 117, Zn 71 (3 O and 1 H)", "note": "Its form leaves a lasting rearrangement of the film. Its form is of a sort that usually isn't the lowest at this charge.", "r²SCAN": 0.06, "LAK": 0.03, "HSE06": 0.08}, {"member": "cell 4, site 84, Zn 45 (3 O and 1 H)", "note": "Its form is of a sort that usually isn't the lowest at this charge.", "r²SCAN": 0.26, "LAK": 0.2, "HSE06": 0.28}, {"member": "cell 5, site 154, Zn 46 (3 O and 1 H)", "note": "Its form leaves a lasting rearrangement of the film. Its form is of a sort that usually isn't the lowest at this charge.", "r²SCAN": 0.24, "LAK": 0.21, "HSE06": 0.21}, {"member": "cell 5, site 73, Zn 58 (4 O and 1 H)", "note": "Its form leaves a lasting rearrangement of the film. Its form is of a sort that usually isn't the lowest at this charge.", "r²SCAN": 0.03, "LAK": 0.03, "HSE06": 0.01}, {"member": "cell 5, site 88, Zn 62 (3 O and 1 H)", "note": "Its form leaves a lasting rearrangement of the film. Its form is of a sort that usually isn't the lowest at this charge.", "r²SCAN": -0.32, "HSE06": -0.35}, {"member": "cell 6, site 119, Zn 63 (3 O and 1 H)", "note": "Its form leaves a lasting rearrangement of the film. Its form is of a sort that usually isn't the lowest at this charge.", "r²SCAN": 0.16, "LAK": 0.13, "HSE06": 0.15}, {"member": "cell 6, site 121, Zn 47 (3 O and 1 H)", "note": "Its form is of a sort that usually isn't the lowest at this charge.", "LAK": 0.33, "HSE06": 0.38}, {"member": "cell 6, site 136, Zn 45 (3 O and 1 H)", "note": "Its form is of a sort that usually isn't the lowest at this charge.", "r²SCAN": -0.03, "LAK": -0.08, "HSE06": -0.04}, {"member": "cell 7, site 161, Zn 44 (3 O and 1 H)", "note": "Its form is of a sort that usually isn't the lowest at this charge.", "r²SCAN": 0.18, "LAK": 0.18, "HSE06": 0.16}]}, {"quantity": "the Ga 2p shift of a metal with a share of the trapped electrons at charge −1 (with two electrons trapped on metals), with the hole, in eV", "methods_and_checks": ["Plane-wave PAW DFT in VASP 6.6.1, with the potentials In_d, Ga_d_GW, Zn, O and H, at 450 eV, in a periodic amorphous cell of about 72 metal atoms, made self-consistent at the one k-point (¼, ¼, ¼). Each run begins with a rough one in PBEsol, which in a charged cell gives a BRMIX warning, as it starts from neutral atoms. Every run is a single point at a structure that r²SCAN relaxed in our DFT code, in a cell that a learned potential had quenched. A defect's structure is a minimum from a search about one site. It needn't be the lowest there, nor its charge the stable one. The cell has one defect for about 100 O, and a uniform background cancels any charge. Its O are matched to the perfect film's by the least movement, which also names any vacant site, and a distance from the defect is from the nearest of that site and its H. r²SCAN and LAK are meta-GGAs, and HSE06 is a screened hybrid. A shift is a core electron's binding energy, as XPS sees it, less its element's mean in the perfect cell. An initial-state shift has no hole, and is that of the depth of r²SCAN's 1s level, for the metals too. A shift with the hole comes from the cost in total energy of taking an electron from one atom's O 1s, In 3d, Ga 2p or Zn 2p shell and out of the cell, while the valence electrons relax, without spin, and the atoms and the other core electrons are held. That cost less the 1s level's depth is set against its mean over eight O, or two atoms of that metal, drawn at random from the perfect cell, and the difference is added to the initial-state shift. A defect's cell is aligned with the perfect one on the levels of the half of the atoms that lie furthest from the defect. The atoms described are any hydroxyl's O, the nearest metal to any H on metal and, where electrons are trapped, the nearby metal or pair of metals whose spheres gain most s electrons in r²SCAN. Beside an H, those must also match the metals that hold the electrons in our DFT code. If that leaves no O or no metal, the most changed one is added, which is that within 4 Å whose 1s level the defect moves most, up or down. In, Ga and Zn count as bonded to O within 2.65, 2.35 and 2.5 Å, and to H within 2.45, 2.2 and 2.25, and H to O within 1.3. An initial-state shift can have the wrong sign beside a defect: in our first 450 or so defects, r²SCAN's hole added 0.4 to 1.0 eV at a hydroxyl, and took 0.3 to 1.0 eV from a metal with trapped electrons, 0.2 ± 0.1 from a hydride's metal and 0.1 ± 0.2 from an O beside a vacancy. Beside a charged defect that was alone, with no free carriers, the shifts would be roughly 0.2 eV higher for each positive charge and lower for each negative one, which can be 100% of them, and that isn't added. The few drawn atoms leave the zero of the shifts with a hole unsure by about 0.04 eV, or 8% of a shift of 0.5 eV. In five defects' cells, a cutoff of 600 eV or four k-points moved r²SCAN's shifts by at most 0.01 eV, or 2% of their mean size. Between gases, such shifts were within about 5% of those of PySCF with all electrons, though each metal had only two or three gases. No larger cell was tried, and no second code has repeated a film. Against hydroxyls' measured O 1s shifts in eight crystalline hydroxides and oxyhydroxides, r²SCAN's were 14% (0.16 eV) off on average, mostly too small, which passes our bar of 25%. LAK's and HSE06's were 12% off. In amorphous InGaZnO₄, ZnGa₂O₄ and ZnAl₂O₄, seven separations of O 1s from a metal's line, less the same in that metal's own oxide, were 92% (0.23 eV) off in r²SCAN, which misses that bar, though the sources themselves scatter by 0.1 to 0.3 eV. The shifts of metal–metal bonds in GaSe and InSe had the right sign and were 33% too small, but are too few for a test. No shift at a vacancy or a hydride was checked."], "members": [{"member": "cell 1, site 152, Ga 24 (3 O)", "note": "Its form is shallow in r²SCAN, and may ionise in a larger cell. Its form leaves a lasting rearrangement of the film. Its form lies over another that a wider search found at its site. Its form is of a sort that in HSE06 is almost never as stable as charge +1, except in Ga-rich films with no In.", "r²SCAN": -0.71, "LAK": -0.79, "HSE06": -0.82}, {"member": "cell 2, site 155, Ga 35 (3 O)", "note": "Its form leaves a lasting rearrangement of the film. Its form lies over another that a wider search found at its site. Its form is of a sort that in HSE06 is almost never as stable as charge +1, except in Ga-rich films with no In.", "r²SCAN": -0.24, "LAK": -0.3, "HSE06": -0.25}, {"member": "cell 3, site 121, Ga 30 (3 O)", "note": "Its form leaves a lasting rearrangement of the film. Its form is of a sort that in HSE06 is almost never as stable as charge +1, except in Ga-rich films with no In.", "LAK": -0.46}, {"member": "cell 5, site 106, Ga 26 (3 O)", "note": "Its form is of a sort that in HSE06 is almost never as stable as charge +1, except in Ga-rich films with no In.", "r²SCAN": -0.31, "LAK": -0.34, "HSE06": -0.35}, {"member": "cell 6, site 121, Ga 30 (3 O)", "note": "Its form leaves a lasting rearrangement of the film. Its form is of a sort that in HSE06 is almost never as stable as charge +1, except in Ga-rich films with no In.", "r²SCAN": -0.33, "HSE06": -0.35}]}, {"quantity": "the Ga 2p shift of the nearest metal to an H on metal at charge −1, with the hole, in eV", "methods_and_checks": ["Plane-wave PAW DFT in VASP 6.6.1, with the potentials In_d, Ga_d_GW, Zn, O and H, at 450 eV, in a periodic amorphous cell of about 72 metal atoms, made self-consistent at the one k-point (¼, ¼, ¼). Each run begins with a rough one in PBEsol, which in a charged cell gives a BRMIX warning, as it starts from neutral atoms. Every run is a single point at a structure that r²SCAN relaxed in our DFT code, in a cell that a learned potential had quenched. A defect's structure is a minimum from a search about one site. It needn't be the lowest there, nor its charge the stable one. The cell has one defect for about 100 O, and a uniform background cancels any charge. Its O are matched to the perfect film's by the least movement, which also names any vacant site, and a distance from the defect is from the nearest of that site and its H. r²SCAN and LAK are meta-GGAs, and HSE06 is a screened hybrid. A shift is a core electron's binding energy, as XPS sees it, less its element's mean in the perfect cell. An initial-state shift has no hole, and is that of the depth of r²SCAN's 1s level, for the metals too. A shift with the hole comes from the cost in total energy of taking an electron from one atom's O 1s, In 3d, Ga 2p or Zn 2p shell and out of the cell, while the valence electrons relax, without spin, and the atoms and the other core electrons are held. That cost less the 1s level's depth is set against its mean over eight O, or two atoms of that metal, drawn at random from the perfect cell, and the difference is added to the initial-state shift. A defect's cell is aligned with the perfect one on the levels of the half of the atoms that lie furthest from the defect. The atoms described are any hydroxyl's O, the nearest metal to any H on metal and, where electrons are trapped, the nearby metal or pair of metals whose spheres gain most s electrons in r²SCAN. Beside an H, those must also match the metals that hold the electrons in our DFT code. If that leaves no O or no metal, the most changed one is added, which is that within 4 Å whose 1s level the defect moves most, up or down. In, Ga and Zn count as bonded to O within 2.65, 2.35 and 2.5 Å, and to H within 2.45, 2.2 and 2.25, and H to O within 1.3. An initial-state shift can have the wrong sign beside a defect: in our first 450 or so defects, r²SCAN's hole added 0.4 to 1.0 eV at a hydroxyl, and took 0.3 to 1.0 eV from a metal with trapped electrons, 0.2 ± 0.1 from a hydride's metal and 0.1 ± 0.2 from an O beside a vacancy. Beside a charged defect that was alone, with no free carriers, the shifts would be roughly 0.2 eV higher for each positive charge and lower for each negative one, which can be 100% of them, and that isn't added. The few drawn atoms leave the zero of the shifts with a hole unsure by about 0.04 eV, or 8% of a shift of 0.5 eV. In five defects' cells, a cutoff of 600 eV or four k-points moved r²SCAN's shifts by at most 0.01 eV, or 2% of their mean size. Between gases, such shifts were within about 5% of those of PySCF with all electrons, though each metal had only two or three gases. No larger cell was tried, and no second code has repeated a film. Against hydroxyls' measured O 1s shifts in eight crystalline hydroxides and oxyhydroxides, r²SCAN's were 14% (0.16 eV) off on average, mostly too small, which passes our bar of 25%. LAK's and HSE06's were 12% off. In amorphous InGaZnO₄, ZnGa₂O₄ and ZnAl₂O₄, seven separations of O 1s from a metal's line, less the same in that metal's own oxide, were 92% (0.23 eV) off in r²SCAN, which misses that bar, though the sources themselves scatter by 0.1 to 0.3 eV. The shifts of metal–metal bonds in GaSe and InSe had the right sign and were 33% too small, but are too few for a test. No shift at a vacancy or a hydride was checked."], "members": [{"note": "Its form is of a sort that usually isn't the lowest at this charge.", "r²SCAN": -0.24, "LAK": -0.29, "HSE06": -0.27}, {"member": "cell 2, site 161, Ga 25 (4 O and 1 H)", "note": "Its form lies over another that a wider search found at its site. Its form is of a sort that usually isn't the lowest at this charge.", "LAK": -0.41, "HSE06": -0.45}, {"member": "cell 3, site 74, Ga 30 (3 O and 1 H)", "note": "Its form leaves a lasting rearrangement of the film. Its form is of a sort that usually isn't the lowest at this charge.", "r²SCAN": 0.28, "LAK": 0.25, "HSE06": 0.29}, {"member": "cell 7, site 72, Ga 25 (4 O and 1 H)", "note": "Its form is of a sort that usually isn't the lowest at this charge.", "r²SCAN": -0.29, "LAK": -0.29, "HSE06": -0.33}, {"member": "cell 7, site 80, Ga 33 (3 O and 1 H)", "note": "Its form leaves a lasting rearrangement of the film. Its form is of a sort that usually isn't the lowest at this charge.", "r²SCAN": -0.21, "LAK": -0.24, "HSE06": -0.26}]}, {"quantity": "the Zn 2p shift of the most changed metal within 4 Å at charge +1, with the hole, in eV", "methods_and_checks": ["Plane-wave PAW DFT in VASP 6.6.1, with the potentials In_d, Ga_d_GW, Zn, O and H, at 450 eV, in a periodic amorphous cell of about 72 metal atoms, made self-consistent at the one k-point (¼, ¼, ¼). Each run begins with a rough one in PBEsol, which in a charged cell gives a BRMIX warning, as it starts from neutral atoms. Every run is a single point at a structure that r²SCAN relaxed in our DFT code, in a cell that a learned potential had quenched. A defect's structure is a minimum from a search about one site. It needn't be the lowest there, nor its charge the stable one. The cell has one defect for about 100 O, and a uniform background cancels any charge. Its O are matched to the perfect film's by the least movement, which also names any vacant site, and a distance from the defect is from the nearest of that site and its H. r²SCAN and LAK are meta-GGAs, and HSE06 is a screened hybrid. A shift is a core electron's binding energy, as XPS sees it, less its element's mean in the perfect cell. An initial-state shift has no hole, and is that of the depth of r²SCAN's 1s level, for the metals too. A shift with the hole comes from the cost in total energy of taking an electron from one atom's O 1s, In 3d, Ga 2p or Zn 2p shell and out of the cell, while the valence electrons relax, without spin, and the atoms and the other core electrons are held. That cost less the 1s level's depth is set against its mean over eight O, or two atoms of that metal, drawn at random from the perfect cell, and the difference is added to the initial-state shift. A defect's cell is aligned with the perfect one on the levels of the half of the atoms that lie furthest from the defect. The atoms described are any hydroxyl's O, the nearest metal to any H on metal and, where electrons are trapped, the nearby metal or pair of metals whose spheres gain most s electrons in r²SCAN. Beside an H, those must also match the metals that hold the electrons in our DFT code. If that leaves no O or no metal, the most changed one is added, which is that within 4 Å whose 1s level the defect moves most, up or down. In, Ga and Zn count as bonded to O within 2.65, 2.35 and 2.5 Å, and to H within 2.45, 2.2 and 2.25, and H to O within 1.3. An initial-state shift can have the wrong sign beside a defect: in our first 450 or so defects, r²SCAN's hole added 0.4 to 1.0 eV at a hydroxyl, and took 0.3 to 1.0 eV from a metal with trapped electrons, 0.2 ± 0.1 from a hydride's metal and 0.1 ± 0.2 from an O beside a vacancy. Beside a charged defect that was alone, with no free carriers, the shifts would be roughly 0.2 eV higher for each positive charge and lower for each negative one, which can be 100% of them, and that isn't added. The few drawn atoms leave the zero of the shifts with a hole unsure by about 0.04 eV, or 8% of a shift of 0.5 eV. In five defects' cells, a cutoff of 600 eV or four k-points moved r²SCAN's shifts by at most 0.01 eV, or 2% of their mean size. Between gases, such shifts were within about 5% of those of PySCF with all electrons, though each metal had only two or three gases. No larger cell was tried, and no second code has repeated a film. Against hydroxyls' measured O 1s shifts in eight crystalline hydroxides and oxyhydroxides, r²SCAN's were 14% (0.16 eV) off on average, mostly too small, which passes our bar of 25%. LAK's and HSE06's were 12% off. In amorphous InGaZnO₄, ZnGa₂O₄ and ZnAl₂O₄, seven separations of O 1s from a metal's line, less the same in that metal's own oxide, were 92% (0.23 eV) off in r²SCAN, which misses that bar, though the sources themselves scatter by 0.1 to 0.3 eV. The shifts of metal–metal bonds in GaSe and InSe had the right sign and were 33% too small, but are too few for a test. No shift at a vacancy or a hydride was checked."], "members": [{"r²SCAN": 0.01, "LAK": -0.02, "HSE06": -0.03}, {"member": "cell 2, site 127, Zn 46 (4 O)", "r²SCAN": 0.12, "LAK": 0.07, "HSE06": 0.11}, {"member": "cell 2, site 155, Zn 68 (4 O)", "r²SCAN": 0.31, "LAK": 0.3, "HSE06": 0.31}, {"member": "cell 3, site 135, Zn 47 (4 O)", "note": "Its form lies over another that a wider search found at its site.", "r²SCAN": 0.34, "LAK": 0.35, "HSE06": 0.34}, {"member": "cell 4, site 109, Zn 47 (5 O)", "note": "Its form leaves a lasting rearrangement of the film.", "r²SCAN": 0.37, "HSE06": 0.43}, {"member": "cell 4, site 117, Zn 52 (4 O)", "note": "Its form leaves a lasting rearrangement of the film.", "r²SCAN": -0.04, "LAK": -0.04, "HSE06": -0.02}, {"member": "cell 4, site 84, Zn 57 (5 O)", "note": "Its form leaves a lasting rearrangement of the film.", "r²SCAN": -0.01, "LAK": -0.01, "HSE06": -0.02}, {"member": "cell 5, site 106, from a later search, Zn 44 (5 O)", "note": "Its form leaves a lasting rearrangement of the film.", "r²SCAN": 0.0, "LAK": 0.02, "HSE06": 0.0}, {"member": "cell 5, site 154, Zn 52 (4 O)", "note": "Its form leaves a lasting rearrangement of the film.", "r²SCAN": 0.16, "LAK": 0.13, "HSE06": 0.17}, {"member": "cell 5, site 73, Zn 51 (4 O)", "note": "Its form leaves a lasting rearrangement of the film.", "r²SCAN": 0.06, "LAK": 0.03, "HSE06": 0.06}, {"note": "Its form leaves a lasting rearrangement of the film."}, {"member": "cell 7, site 161, Zn 63 (4 O)", "note": "Its form leaves a lasting rearrangement of the film.", "r²SCAN": 0.57, "LAK": 0.61, "HSE06": 0.62}, {"member": "cell 7, site 80, Zn 52 (5 O)", "r²SCAN": -0.05, "LAK": -0.01, "HSE06": -0.04}]}, {"quantity": "the Ga 2p shift of the most changed metal within 4 Å at charge +1, with the hole, in eV", "methods_and_checks": ["Plane-wave PAW DFT in VASP 6.6.1, with the potentials In_d, Ga_d_GW, Zn, O and H, at 450 eV, in a periodic amorphous cell of about 72 metal atoms, made self-consistent at the one k-point (¼, ¼, ¼). Each run begins with a rough one in PBEsol, which in a charged cell gives a BRMIX warning, as it starts from neutral atoms. Every run is a single point at a structure that r²SCAN relaxed in our DFT code, in a cell that a learned potential had quenched. A defect's structure is a minimum from a search about one site. It needn't be the lowest there, nor its charge the stable one. The cell has one defect for about 100 O, and a uniform background cancels any charge. Its O are matched to the perfect film's by the least movement, which also names any vacant site, and a distance from the defect is from the nearest of that site and its H. r²SCAN and LAK are meta-GGAs, and HSE06 is a screened hybrid. A shift is a core electron's binding energy, as XPS sees it, less its element's mean in the perfect cell. An initial-state shift has no hole, and is that of the depth of r²SCAN's 1s level, for the metals too. A shift with the hole comes from the cost in total energy of taking an electron from one atom's O 1s, In 3d, Ga 2p or Zn 2p shell and out of the cell, while the valence electrons relax, without spin, and the atoms and the other core electrons are held. That cost less the 1s level's depth is set against its mean over eight O, or two atoms of that metal, drawn at random from the perfect cell, and the difference is added to the initial-state shift. A defect's cell is aligned with the perfect one on the levels of the half of the atoms that lie furthest from the defect. The atoms described are any hydroxyl's O, the nearest metal to any H on metal and, where electrons are trapped, the nearby metal or pair of metals whose spheres gain most s electrons in r²SCAN. Beside an H, those must also match the metals that hold the electrons in our DFT code. If that leaves no O or no metal, the most changed one is added, which is that within 4 Å whose 1s level the defect moves most, up or down. In, Ga and Zn count as bonded to O within 2.65, 2.35 and 2.5 Å, and to H within 2.45, 2.2 and 2.25, and H to O within 1.3. An initial-state shift can have the wrong sign beside a defect: in our first 450 or so defects, r²SCAN's hole added 0.4 to 1.0 eV at a hydroxyl, and took 0.3 to 1.0 eV from a metal with trapped electrons, 0.2 ± 0.1 from a hydride's metal and 0.1 ± 0.2 from an O beside a vacancy. Beside a charged defect that was alone, with no free carriers, the shifts would be roughly 0.2 eV higher for each positive charge and lower for each negative one, which can be 100% of them, and that isn't added. The few drawn atoms leave the zero of the shifts with a hole unsure by about 0.04 eV, or 8% of a shift of 0.5 eV. In five defects' cells, a cutoff of 600 eV or four k-points moved r²SCAN's shifts by at most 0.01 eV, or 2% of their mean size. Between gases, such shifts were within about 5% of those of PySCF with all electrons, though each metal had only two or three gases. No larger cell was tried, and no second code has repeated a film. Against hydroxyls' measured O 1s shifts in eight crystalline hydroxides and oxyhydroxides, r²SCAN's were 14% (0.16 eV) off on average, mostly too small, which passes our bar of 25%. LAK's and HSE06's were 12% off. In amorphous InGaZnO₄, ZnGa₂O₄ and ZnAl₂O₄, seven separations of O 1s from a metal's line, less the same in that metal's own oxide, were 92% (0.23 eV) off in r²SCAN, which misses that bar, though the sources themselves scatter by 0.1 to 0.3 eV. The shifts of metal–metal bonds in GaSe and InSe had the right sign and were 33% too small, but are too few for a test. No shift at a vacancy or a hydride was checked."], "members": [{"member": "cell 2, site 161, Ga 25 (5 O)", "note": "Its form leaves a lasting rearrangement of the film.", "r²SCAN": 0.11, "LAK": 0.12, "HSE06": 0.12}, {"member": "cell 3, site 151, Ga 31 (4 O)", "r²SCAN": -0.16, "LAK": -0.16, "HSE06": -0.17}, {"member": "cell 5, site 106, Ga 29 (4 O)", "note": "Its form lies over another that a wider search found at its site.", "r²SCAN": 0.25, "LAK": 0.28, "HSE06": 0.25}, {"member": "cell 7, site 72, Ga 31 (4 O)", "r²SCAN": 0.34, "LAK": 0.35, "HSE06": 0.33}], "agreement": {"margin": 0.05, "all methods": {"on_each_member's_sign": {"agree": 4, "disagree": 0}, "on_each_pair's_order": {"agree": 6, "disagree": 0}}, "LAK against r²SCAN": {"on_each_member's_sign": {"agree": 4, "disagree": 0}, "on_each_pair's_order": {"agree": 6, "disagree": 0}, "mean_difference": 0.0125, "mean_absolute_difference_as_percent_of_the_mean_size": 5.8, "mean_absolute_difference_in_changes_between_members_as_percent_of_their_mean_size": 5.5}, "HSE06 against r²SCAN": {"on_each_member's_sign": {"agree": 4, "disagree": 0}, "on_each_pair's_order": {"agree": 6, "disagree": 0}, "mean_difference": -0.0025, "mean_absolute_difference_as_percent_of_the_mean_size": 3.5, "mean_absolute_difference_in_changes_between_members_as_percent_of_their_mean_size": 4.3}}}]}